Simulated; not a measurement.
{"material": "Cl in Ni at 750 K", "family": "solutes at the grain boundaries of a chip's metals", "design": {"metal": "Ni", "solute": "Cl", "kelvin": 750}, "subject": "A solute's segregation to high-angle grain boundaries of a metal", "method": "The DFT code: r²SCAN with PAW at 420 eV and Gaussian smearing of 0.2 eV, extrapolated to none, with spin where the host is Ni, and a starting spin on solutes that may keep one. One solute lies in a cube of 108 atoms, or at one of three high-angle boundaries in a periodic bicrystal of 88 to 100. The learned potential PET-OMat (or PET-MAD, for O and F in Ni) picks up to four sites at each, and DFT relaxes them. The boundaries' widths, the harmonic vibrations and the thermal expansion come from such a potential. White and Coghlan's isotherm combines the sites. Each energy is corrected, from DFT's stress, for the strain that the cell would release if the grain could swell or the boundary widen. The boundary's stiffness is the potential's.", "check_against_measurements": {"summary": "Fourteen pairs, eleven in Cu or Ni and one each in Al, Pt and Nb, were compared with tracer diffusion, Auger spectra, microanalysis and boundary energies (among them Divinski and co-workers' on Ag, Bi, Ge and Ni in Cu), whose methods can differ by 0.3 eV, and by 0.9 for Fe in Cu. The change between two solutes, which was tested only in Cu and Ni, was 0.28 eV off, against 0.46 for predicting no change (in Cu alone, 0.27 against 0.34), with 17 of 18 large changes in the right direction, and our values were on average 0.2 eV too strong, and up to 0.5, or 0.7 for Co in Nb, a metal that isn't offered because one of our boundaries in it is unsound. The measured values were about 0.6 of ours, so the error grows with the strength, and none stronger than −1.1 eV was checked outside Fe. In Fe, which isn't offered, ten pairs did worse than predicting no change (0.55 against 0.35). Six more pairs, whose measurements are probably only bounds, came out 0.2 to 0.7 eV stronger than those, and nothing checks a solute in Ag, the deepest site or the added volume. The clean boundaries' energies, which the reports print, failed a check against hot metals (0.92 J/m² in Cu, against 0.63).", "properties": {"free energy of segregation to the boundaries": {"bar": "missed, with an error in a change of 0.28 eV on the fourteen pairs that we picked after seeing the measurements and before calculating, which is just at the bar and beats the 0.46 of predicting no change, and of 0.47 eV, with 12 of 18 large changes in the right direction, under the rules as first written, where predicting no change gives 0.39", "least_change_taken_as_resolved": "0.55 eV"}}, "failed": {"a clean boundary's energy": "an error in a change of 0.60 in the logarithm, against a bar of 0.30 and 0.50 for predicting no change"}}, "limits": "Three ordered boundaries stand for a polycrystal's. The sites fill independently, so solutes neither attract nor repel one another, beyond their own images 7 to 10 Å away. Whether the solute would dissolve or precipitate isn't tested. A site is set aside if the boundary rebuilds around it and stays so without the solute. In the small cell one grain can slide about 1 Å towards a solute. Such sites are kept, and their number is rough. A solute with no preference comes out near −0.05 eV, since the sites that are counted can make several monolayers. A solute with spin starts from one state in each cell, and no lower one is sought. In test cells of non-magnetic metals, of which only Cu's had a grain boundary, other starts lowered none by more than 0.13 eV, except Co in Au (0.7 eV).", "values": [{"property": "volume that one dissolved atom adds", "value": 6.052, "unit": "Å³"}, {"property": "free energy of segregation to the boundaries", "value": -1.128, "unit": "eV"}, {"property": "segregation energy at the deepest site that was calculated", "value": -1.482, "unit": "eV"}], "free_energy_of_segregation_eV_by_kelvin": {"400": -1.274, "500": -1.23, "600": -1.188, "700": -1.147, "800": -1.109, "900": -1.072}, "report": "Ni is fcc here, with a = 3.478 Å and a bulk modulus of 220 GPa, and is ferromagnetic, with 0.80 µB an atom.\nIn the grain, Cl (in place of one Ni, 12 neighbours at 2.23–2.85 Å and the next at 3.28) changes the volume by +6.05 Å³, or +58% of one Ni atom's. The learned potential PET-OMat relaxed that cell, and r²SCAN relaxed it further.\nThe energy to move one Cl from the grain to each site, without vibrations, so that a negative one attracts it. The learned potential PET-OMat picked and first relaxed these sites, and r²SCAN in the DFT code relaxed them further wherever its forces asked for that. A site's number names a place in that clean boundary, and is the same for every solute in this metal. Its count can take in other sites that are nearly alike.\n  Σ5(210) tilt, clean 1.42 J/m² at 0 K:\n    -1.48 eV, counted as 7.4 sites/nm² (in place of one Ni, with the grains slid, 5 neighbours at 2.12–2.41 Å and the next at 2.70)\n    -1.47 eV, counted as 14.8 sites/nm² (in place of one Ni, 0.2 Å from site 1, with like sites only 2.18 Å apart, 9 neighbours at 2.16–2.72 Å and the next at 2.99)\n    -1.22 eV, counted as 7.4 sites/nm² (in place of one Ni, 0.6 Å from site 3, 4 neighbours at 2.24–2.31 Å and the next at 2.69)\n    -1.08 eV, counted as 7.4 sites/nm² (interstitial, 5 neighbours at 2.16–2.22 Å and the next at 2.89)\n  Σ9(221) tilt, clean 1.30 J/m² at 0 K:\n    -1.06 eV, counted as 11.0 sites/nm² (in place of one Ni, 0.4 Å from site 1, with like sites only 2.46 Å apart, 10 neighbours at 2.24–2.85 Å and the next at 3.23)\n    -1.04 eV, counted as 11.0 sites/nm² (in place of one Ni, 0.4 Å from site 2, with like sites only 2.46 Å apart, 4 neighbours at 2.21–2.38 Å and the next at 2.59)\n    -0.86 eV, counted as 11.0 sites/nm² (in place of one Ni, 0.9 Å from site 3, with like sites only 2.46 Å apart, 5 neighbours at 2.25–2.29 Å and the next at 2.67)\n    -0.77 eV, counted as 11.0 sites/nm² (interstitial, with like sites only 2.46 Å apart, 8 neighbours at 2.08–2.40 Å and the next at 3.13)\n    Sites set aside, since the metal stayed rebuilt in the potential once the solute was gone: 1.\n  Σ5(100) twist, clean 1.24 J/m² at 0 K:\n    -1.34 eV, counted as 26.4 sites/nm² (in place of one Ni, 0.5 Å from site 1, with like sites only 2.27 Å apart, 4 neighbours at 2.16–2.29 Å and the next at 2.57)\n    -1.01 eV, counted as 6.6 sites/nm² (in place of one Ni, 0.5 Å from site 2, 4 neighbours at 2.28 Å and the next at 2.68)\n    -0.69 eV, counted as 26.4 sites/nm² (interstitial, with like sites only 2.08 Å apart, 6 neighbours at 2.12–2.46 Å and the next at 2.79)\nTo the three boundaries together, at 750 K and a quarter of a monolayer, the free energy of segregation is -1.13 eV. It would be -1.40 without the vibrations and thermal expansion, which are the learned potential's, on the structures that it relaxed.\nThe isotherm gives every solute a lone atom's energy, even on neighbouring sites. If only every second one could fill where like sites are marked as close, and no site but those listed, the free energy would be -1.09 eV.", "cells": [{"cell": "clean grain", "dft_version": "0.2.0", "k_mesh": [3, 3, 3], "energy_eV": -631290.6557726577, "stress_GPa": [[-0.2056, 0.0, 0.0], [0.0, -0.2056, 0.0], [0.0, 0.0, -0.2056]], "total_site_moment_bohr_magnetons": 86.83, "start_made_by": "the ideal lattice", "start_angstrom": {"symbols": ["Ni", "Ni", "Ni", "Ni", "Ni", "Ni", "Ni", "Ni", "Ni", "Ni", "Ni", "Ni", "Ni", "Ni", "Ni", "Ni", "Ni", "Ni", "Ni", "Ni", "Ni", "Ni", "Ni", "Ni", "Ni", "Ni", "Ni", "Ni", "Ni", "Ni", "Ni", "Ni", "Ni", "Ni", "Ni", "Ni", "Ni", "Ni", "Ni", "Ni", "Ni", "Ni", "Ni", "Ni", "Ni", "Ni", "Ni", "Ni", "Ni", "Ni", "Ni", "Ni", "Ni", "Ni", "Ni", "Ni", "Ni", "Ni", "Ni", "Ni", "Ni", "Ni", "Ni", "Ni", "Ni", "Ni", "Ni", "Ni", "Ni", "Ni", "Ni", "Ni", "Ni", "Ni", "Ni", "Ni", "Ni", "Ni", "Ni", "Ni", "Ni", "Ni", "Ni", "Ni", "Ni", "Ni", "Ni", "Ni", "Ni", "Ni", "Ni", "Ni", "Ni", "Ni", "Ni", "Ni", "Ni", "Ni", "Ni", "Ni", "Ni", "Ni", "Ni", "Ni", "Ni", "Ni", "Ni", "Ni"], "cell": [[10.4352, 0.0, 0.0], [0.0, 10.4352, 0.0], [0.0, 0.0, 10.4352]], "positions": [[0.0, 0.0, 0.0], [0.0, 1.7392, 1.7392], [1.7392, 0.0, 1.7392], [1.7392, 1.7392, 0.0], [0.0, 0.0, 3.4784], [0.0, 1.7392, 5.2176], [1.7392, 0.0, 5.2176], [1.7392, 1.7392, 3.4784], [0.0, 0.0, 6.9568], [0.0, 1.7392, 8.696], [1.7392, 0.0, 8.696], [1.7392, 1.7392, 6.9568], [0.0, 3.4784, 0.0], [0.0, 5.2176, 1.7392], [1.7392, 3.4784, 1.7392], [1.7392, 5.2176, 0.0], [0.0, 3.4784, 3.4784], [0.0, 5.2176, 5.2176], [1.7392, 3.4784, 5.2176], [1.7392, 5.2176, 3.4784], [0.0, 3.4784, 6.9568], [0.0, 5.2176, 8.696], [1.7392, 3.4784, 8.696], [1.7392, 5.2176, 6.9568], [0.0, 6.9568, 0.0], [0.0, 8.696, 1.7392], [1.7392, 6.9568, 1.7392], [1.7392, 8.696, 0.0], [0.0, 6.9568, 3.4784], [0.0, 8.696, 5.2176], [1.7392, 6.9568, 5.2176], [1.7392, 8.696, 3.4784], [0.0, 6.9568, 6.9568], [0.0, 8.696, 8.696], [1.7392, 6.9568, 8.696], [1.7392, 8.696, 6.9568], [3.4784, 0.0, 0.0], [3.4784, 1.7392, 1.7392], [5.2176, 0.0, 1.7392], [5.2176, 1.7392, 0.0], [3.4784, 0.0, 3.4784], [3.4784, 1.7392, 5.2176], [5.2176, 0.0, 5.2176], [5.2176, 1.7392, 3.4784], [3.4784, 0.0, 6.9568], [3.4784, 1.7392, 8.696], [5.2176, 0.0, 8.696], [5.2176, 1.7392, 6.9568], [3.4784, 3.4784, 0.0], [3.4784, 5.2176, 1.7392], [5.2176, 3.4784, 1.7392], [5.2176, 5.2176, 0.0], [3.4784, 3.4784, 3.4784], [3.4784, 5.2176, 5.2176], [5.2176, 3.4784, 5.2176], [5.2176, 5.2176, 3.4784], [3.4784, 3.4784, 6.9568], [3.4784, 5.2176, 8.696], [5.2176, 3.4784, 8.696], [5.2176, 5.2176, 6.9568], [3.4784, 6.9568, 0.0], [3.4784, 8.696, 1.7392], [5.2176, 6.9568, 1.7392], [5.2176, 8.696, 0.0], [3.4784, 6.9568, 3.4784], [3.4784, 8.696, 5.2176], [5.2176, 6.9568, 5.2176], [5.2176, 8.696, 3.4784], [3.4784, 6.9568, 6.9568], [3.4784, 8.696, 8.696], [5.2176, 6.9568, 8.696], [5.2176, 8.696, 6.9568], [6.9568, 0.0, 0.0], [6.9568, 1.7392, 1.7392], [8.696, 0.0, 1.7392], [8.696, 1.7392, 0.0], [6.9568, 0.0, 3.4784], [6.9568, 1.7392, 5.2176], [8.696, 0.0, 5.2176], [8.696, 1.7392, 3.4784], [6.9568, 0.0, 6.9568], [6.9568, 1.7392, 8.696], [8.696, 0.0, 8.696], [8.696, 1.7392, 6.9568], [6.9568, 3.4784, 0.0], [6.9568, 5.2176, 1.7392], [8.696, 3.4784, 1.7392], [8.696, 5.2176, 0.0], [6.9568, 3.4784, 3.4784], [6.9568, 5.2176, 5.2176], [8.696, 3.4784, 5.2176], [8.696, 5.2176, 3.4784], [6.9568, 3.4784, 6.9568], [6.9568, 5.2176, 8.696], [8.696, 3.4784, 8.696], [8.696, 5.2176, 6.9568], [6.9568, 6.9568, 0.0], [6.9568, 8.696, 1.7392], [8.696, 6.9568, 1.7392], [8.696, 8.696, 0.0], [6.9568, 6.9568, 3.4784], [6.9568, 8.696, 5.2176], [8.696, 6.9568, 5.2176], [8.696, 8.696, 3.4784], [6.9568, 6.9568, 6.9568], [6.9568, 8.696, 8.696], [8.696, 6.9568, 8.696], [8.696, 8.696, 6.9568]]}, "relaxed_by_dft_angstrom": {"symbols": ["Ni", "Ni", "Ni", "Ni", "Ni", "Ni", "Ni", "Ni", "Ni", "Ni", "Ni", "Ni", "Ni", "Ni", "Ni", "Ni", "Ni", "Ni", "Ni", "Ni", "Ni", "Ni", "Ni", "Ni", "Ni", "Ni", "Ni", "Ni", "Ni", "Ni", "Ni", "Ni", "Ni", "Ni", "Ni", "Ni", "Ni", "Ni", "Ni", "Ni", "Ni", "Ni", "Ni", "Ni", "Ni", "Ni", "Ni", "Ni", "Ni", "Ni", "Ni", "Ni", "Ni", "Ni", "Ni", "Ni", "Ni", "Ni", "Ni", "Ni", "Ni", "Ni", "Ni", "Ni", "Ni", "Ni", "Ni", "Ni", "Ni", "Ni", "Ni", "Ni", "Ni", "Ni", "Ni", "Ni", "Ni", "Ni", "Ni", "Ni", "Ni", "Ni", "Ni", "Ni", "Ni", "Ni", "Ni", "Ni", "Ni", "Ni", "Ni", "Ni", "Ni", "Ni", "Ni", "Ni", "Ni", "Ni", "Ni", "Ni", "Ni", "Ni", "Ni", "Ni", "Ni", "Ni", "Ni", "Ni"], "cell": [[10.4352, 0.0, 0.0], [0.0, 10.4352, 0.0], [0.0, 0.0, 10.4352]], "positions": [[-0.0, -0.0, -0.0], [-0.0, 1.7392, 1.7392], [1.7392, -0.0, 1.7392], [1.7392, 1.7392, -0.0], [-0.0, -0.0, 3.4784], [-0.0, 1.7392, 5.2176], [1.7392, -0.0, 5.2176], [1.7392, 1.7392, 3.4784], [-0.0, -0.0, 6.9568], [-0.0, 1.7392, 8.696], [1.7392, -0.0, 8.696], [1.7392, 1.7392, 6.9568], [-0.0, 3.4784, -0.0], [-0.0, 5.2176, 1.7392], [1.7392, 3.4784, 1.7392], [1.7392, 5.2176, -0.0], [-0.0, 3.4784, 3.4784], [-0.0, 5.2176, 5.2176], [1.7392, 3.4784, 5.2176], [1.7392, 5.2176, 3.4784], [-0.0, 3.4784, 6.9568], [-0.0, 5.2176, 8.696], [1.7392, 3.4784, 8.696], [1.7392, 5.2176, 6.9568], [-0.0, 6.9568, -0.0], [-0.0, 8.696, 1.7392], [1.7392, 6.9568, 1.7392], [1.7392, 8.696, -0.0], [-0.0, 6.9568, 3.4784], [-0.0, 8.696, 5.2176], [1.7392, 6.9568, 5.2176], [1.7392, 8.696, 3.4784], [-0.0, 6.9568, 6.9568], [-0.0, 8.696, 8.696], [1.7392, 6.9568, 8.696], [1.7392, 8.696, 6.9568], [3.4784, -0.0, -0.0], [3.4784, 1.7392, 1.7392], [5.2176, -0.0, 1.7392], [5.2176, 1.7392, -0.0], [3.4784, -0.0, 3.4784], [3.4784, 1.7392, 5.2176], [5.2176, -0.0, 5.2176], [5.2176, 1.7392, 3.4784], [3.4784, -0.0, 6.9568], [3.4784, 1.7392, 8.696], [5.2176, -0.0, 8.696], [5.2176, 1.7392, 6.9568], [3.4784, 3.4784, -0.0], [3.4784, 5.2176, 1.7392], [5.2176, 3.4784, 1.7392], [5.2176, 5.2176, -0.0], [3.4784, 3.4784, 3.4784], [3.4784, 5.2176, 5.2176], [5.2176, 3.4784, 5.2176], [5.2176, 5.2176, 3.4784], [3.4784, 3.4784, 6.9568], [3.4784, 5.2176, 8.696], [5.2176, 3.4784, 8.696], [5.2176, 5.2176, 6.9568], [3.4784, 6.9568, -0.0], [3.4784, 8.696, 1.7392], [5.2176, 6.9568, 1.7392], [5.2176, 8.696, -0.0], [3.4784, 6.9568, 3.4784], [3.4784, 8.696, 5.2176], [5.2176, 6.9568, 5.2176], [5.2176, 8.696, 3.4784], [3.4784, 6.9568, 6.9568], [3.4784, 8.696, 8.696], [5.2176, 6.9568, 8.696], [5.2176, 8.696, 6.9568], [6.9568, -0.0, -0.0], [6.9568, 1.7392, 1.7392], [8.696, -0.0, 1.7392], [8.696, 1.7392, -0.0], [6.9568, -0.0, 3.4784], [6.9568, 1.7392, 5.2176], [8.696, -0.0, 5.2176], [8.696, 1.7392, 3.4784], [6.9568, -0.0, 6.9568], [6.9568, 1.7392, 8.696], [8.696, -0.0, 8.696], [8.696, 1.7392, 6.9568], [6.9568, 3.4784, -0.0], [6.9568, 5.2176, 1.7392], [8.696, 3.4784, 1.7392], [8.696, 5.2176, -0.0], [6.9568, 3.4784, 3.4784], [6.9568, 5.2176, 5.2176], [8.696, 3.4784, 5.2176], [8.696, 5.2176, 3.4784], [6.9568, 3.4784, 6.9568], [6.9568, 5.2176, 8.696], [8.696, 3.4784, 8.696], [8.696, 5.2176, 6.9568], [6.9568, 6.9568, -0.0], [6.9568, 8.696, 1.7392], [8.696, 6.9568, 1.7392], [8.696, 8.696, -0.0], [6.9568, 6.9568, 3.4784], [6.9568, 8.696, 5.2176], [8.696, 6.9568, 5.2176], [8.696, 8.696, 3.4784], [6.9568, 6.9568, 6.9568], [6.9568, 8.696, 8.696], [8.696, 6.9568, 8.696], [8.696, 8.696, 6.9568]]}}, {"cell": "grain with one Cl", "site": "in place of one Ni, 12 neighbours at 2.23–2.85 Å and the next at 3.28", "energy_from_the_grain_eV": 0.0, "dft_version": "0.2.0", "k_mesh": [3, 3, 3], "energy_eV": -626526.4369834324, "stress_GPa": [[-1.4025, 0.0045, 0.0569], [0.0045, -1.3302, -0.0045], [0.0569, -0.0045, -1.4025]], "total_site_moment_bohr_magnetons": 85.3, "start_made_by": "relaxation in the learned potential PET-OMat", "start_angstrom": {"symbols": ["Cl", "Ni", "Ni", "Ni", "Ni", "Ni", "Ni", "Ni", "Ni", "Ni", "Ni", "Ni", "Ni", "Ni", "Ni", "Ni", "Ni", "Ni", "Ni", "Ni", "Ni", "Ni", "Ni", "Ni", "Ni", "Ni", "Ni", "Ni", "Ni", "Ni", "Ni", "Ni", "Ni", "Ni", "Ni", "Ni", "Ni", "Ni", "Ni", "Ni", "Ni", "Ni", "Ni", "Ni", "Ni", "Ni", "Ni", "Ni", "Ni", "Ni", "Ni", "Ni", "Ni", "Ni", "Ni", "Ni", "Ni", "Ni", "Ni", "Ni", "Ni", "Ni", "Ni", "Ni", "Ni", "Ni", "Ni", "Ni", "Ni", "Ni", "Ni", "Ni", "Ni", "Ni", "Ni", "Ni", "Ni", "Ni", "Ni", "Ni", "Ni", "Ni", "Ni", "Ni", "Ni", "Ni", "Ni", "Ni", "Ni", "Ni", "Ni", "Ni", "Ni", "Ni", "Ni", "Ni", "Ni", "Ni", "Ni", "Ni", "Ni", "Ni", "Ni", "Ni", "Ni", "Ni", "Ni", "Ni"], "cell": [[10.4352, 0.0, 0.0], [0.0, 10.4352, 0.0], [0.0, 0.0, 10.4352]], "positions": [[0.192913, -0.098512, -0.185996], [-0.011798, 1.774875, 1.782006], [1.77379, 0.009488, 1.79171], [1.775677, 1.783828, 0.01964], [-0.004749, 0.005587, 3.478907], [-0.001993, 1.746965, 5.222102], [1.740183, 0.004286, 5.222616], [1.741346, 1.748461, 3.491344], [-0.00551, 0.006298, 6.946509], [-0.012723, 1.783828, 8.66644], [1.799306, 0.011324, 8.642812], [1.745184, 1.753828, 6.94993], [-0.004858, 3.477771, 0.011775], [-0.001816, 5.2194, 1.75064], [1.741199, 3.487415, 1.752878], [1.738937, 5.219794, 0.008794], [-0.001513, 3.492357, 3.495879], [-0.001106, 5.219289, 5.223012], [1.742058, 3.485141, 5.224149], [1.742292, 5.220359, 3.487827], [-0.001645, 3.490573, 6.955708], [-0.001877, 5.219794, 8.70318], [1.742478, 3.487953, 8.699639], [1.740524, 5.220311, 6.962184], [-0.005532, 6.951802, 0.012449], [-0.012803, 8.665506, 1.788005], [1.742596, 6.950389, 1.755621], [1.786604, 8.651748, 0.021549], [-0.00147, 6.949656, 3.495637], [-0.001763, 8.696928, 5.222434], [1.741144, 6.956556, 5.224226], [1.74185, 8.695077, 3.491632], [-0.001816, 6.950837, 6.95533], [-0.014632, 8.651748, 8.655514], [1.745206, 6.948701, 8.696911], [1.746986, 8.689752, 6.949025], [3.495608, 0.006298, 0.012427], [3.48882, 1.749516, 1.754855], [5.220019, 0.004205, 1.751477], [5.220015, 1.746965, 0.00891], [3.488144, 0.003974, 3.495583], [3.481587, 1.746939, 5.223812], [5.220525, 0.003597, 5.221592], [5.217647, 1.747995, 3.489023], [3.490458, 0.004416, 6.951659], [3.492187, 1.753828, 8.696933], [5.219502, 0.004286, 8.701934], [5.218305, 1.746939, 6.96053], [3.486409, 3.490573, 0.008562], [3.480281, 5.220655, 1.750223], [5.217117, 3.485441, 1.751658], [5.219105, 5.219289, 0.008023], [3.479489, 3.484764, 3.488545], [3.479185, 5.22106, 5.225061], [5.216937, 3.484976, 5.22518], [5.21638, 5.221319, 3.48851], [3.480567, 3.486226, 6.96155], [3.479933, 5.220311, 8.701593], [5.217969, 3.485141, 8.700059], [5.217056, 5.22106, 6.962932], [3.486787, 6.950837, 0.008733], [3.490234, 8.693764, 1.756551], [5.21734, 6.956581, 1.750781], [5.219683, 8.696928, 0.00868], [3.479758, 6.957475, 3.489091], [3.481258, 8.696125, 5.223866], [5.216958, 6.957923, 5.225159], [5.217924, 8.694721, 3.488665], [3.481232, 6.955828, 6.960885], [3.493092, 8.689752, 8.695131], [5.217892, 6.956556, 8.700973], [5.218251, 8.696125, 6.960859], [6.96321, 0.005587, 0.011666], [6.950455, 1.747938, 1.752663], [8.663542, 0.008623, 1.778575], [8.660111, 1.774875, 0.018715], [6.946132, 0.00395, 3.495985], [6.953094, 1.747995, 5.22447], [8.69064, 0.004205, 5.222098], [8.689454, 1.747938, 3.491662], [6.946534, 0.003974, 6.953973], [6.950773, 1.748461, 8.700771], [8.650407, 0.009488, 8.668327], [8.687262, 1.749516, 6.953297], [6.946238, 3.492357, 0.00843], [6.952901, 5.220727, 1.751886], [8.689371, 3.488781, 1.752746], [8.691477, 5.2194, 0.008733], [6.953458, 3.484774, 3.488659], [6.953607, 5.221319, 5.225737], [8.690459, 3.485441, 5.225], [8.690231, 5.220727, 3.489217], [6.953572, 3.484764, 6.962628], [6.95429, 5.220359, 8.699825], [8.689239, 3.487415, 8.700919], [8.691894, 5.220655, 6.961837], [6.94648, 6.949656, 0.008387], [6.95065, 8.695946, 1.75288], [8.68837, 6.950672, 1.753747], [8.654112, 8.665506, 0.01972], [6.953495, 6.957863, 3.488622], [6.953452, 8.694721, 5.224193], [8.691337, 6.956581, 5.224778], [8.689237, 8.695946, 3.491467], [6.953026, 6.957475, 6.96236], [6.950485, 8.695077, 8.700267], [8.686497, 6.950389, 8.699521], [8.685566, 8.693764, 6.951883]]}, "relaxed_by_dft_angstrom": {"symbols": ["Cl", "Ni", "Ni", "Ni", "Ni", "Ni", "Ni", "Ni", "Ni", "Ni", "Ni", "Ni", "Ni", "Ni", "Ni", "Ni", "Ni", "Ni", "Ni", "Ni", "Ni", "Ni", "Ni", "Ni", "Ni", "Ni", "Ni", "Ni", "Ni", "Ni", "Ni", "Ni", "Ni", "Ni", "Ni", "Ni", "Ni", "Ni", "Ni", "Ni", "Ni", "Ni", "Ni", "Ni", "Ni", "Ni", "Ni", "Ni", "Ni", "Ni", "Ni", "Ni", "Ni", "Ni", "Ni", "Ni", "Ni", "Ni", "Ni", "Ni", "Ni", "Ni", "Ni", "Ni", "Ni", "Ni", "Ni", "Ni", "Ni", "Ni", "Ni", "Ni", "Ni", "Ni", "Ni", "Ni", "Ni", "Ni", "Ni", "Ni", "Ni", "Ni", "Ni", "Ni", "Ni", "Ni", "Ni", "Ni", "Ni", "Ni", "Ni", "Ni", "Ni", "Ni", "Ni", "Ni", "Ni", "Ni", "Ni", "Ni", "Ni", "Ni", "Ni", "Ni", "Ni", "Ni", "Ni", "Ni"], "cell": [[10.4352, 0.0, 0.0], [0.0, 10.4352, 0.0], [0.0, 0.0, 10.4352]], "positions": [[0.237211, -0.083992, -0.230294], [-0.014821, 1.779669, 1.788309], [1.775159, 0.009365, 1.797554], [1.778732, 1.785838, 0.025074], [-0.007373, 0.005517, 3.479204], [-0.002472, 1.747609, 5.222269], [1.74005, 0.003636, 5.223111], [1.740479, 1.747419, 3.491288], [-0.008771, 0.006598, 6.938109], [-0.018157, 1.785838, 8.663385], [1.81242, 0.014054, 8.629697], [1.746507, 1.754717, 6.946699], [-0.007693, 3.479579, 0.01461], [-0.002745, 5.219429, 1.752119], [1.740409, 3.487775, 1.752291], [1.73818, 5.220196, 0.008825], [-0.001775, 3.496645, 3.500231], [-0.001816, 5.219677, 5.224717], [1.742925, 3.485662, 5.224141], [1.743645, 5.22024, 3.488178], [-0.000807, 3.491094, 6.95445], [-0.001907, 5.220196, 8.703937], [1.741643, 3.486508, 8.700474], [1.741063, 5.220352, 6.963946], [-0.008787, 6.949289, 0.015704], [-0.016554, 8.660653, 1.793487], [1.741907, 6.949364, 1.755303], [1.786828, 8.650922, 0.029158], [-0.001446, 6.944971, 3.499588], [-0.002136, 8.695929, 5.22311], [1.74204, 6.956582, 5.224357], [1.740934, 8.694849, 3.490872], [-0.000751, 6.950743, 6.955453], [-0.022241, 8.650922, 8.655289], [1.744273, 6.949977, 8.697844], [1.747836, 8.688191, 6.946977], [3.504009, 0.006598, 0.015688], [3.489752, 1.749041, 1.755855], [5.220407, 0.003979, 1.752904], [5.219848, 1.747609, 0.009389], [3.490651, 0.00328, 3.497923], [3.481371, 1.747969, 5.22303], [5.221558, 0.003724, 5.220559], [5.217594, 1.74922, 3.489523], [3.494495, 0.003299, 6.947622], [3.495418, 1.754717, 8.69561], [5.219007, 0.003636, 8.702067], [5.219087, 1.747969, 6.960746], [3.487667, 3.491094, 0.007724], [3.479329, 5.220339, 1.751104], [5.216469, 3.485436, 1.753249], [5.2174, 5.219677, 0.008733], [3.479049, 3.485304, 3.489401], [3.479903, 5.220837, 5.225121], [5.21687, 3.484568, 5.225247], [5.216035, 5.220985, 3.488125], [3.48121, 3.487586, 6.960908], [3.478171, 5.220352, 8.701054], [5.217977, 3.485662, 8.699193], [5.216996, 5.220837, 6.962214], [3.486665, 6.950743, 0.007668], [3.49108, 8.693486, 1.757202], [5.216719, 6.956737, 1.752319], [5.219007, 8.695929, 0.009053], [3.47979, 6.956597, 3.489993], [3.481128, 8.694487, 5.223129], [5.217001, 6.956918, 5.225116], [5.217904, 8.693258, 3.489231], [3.482029, 6.954076, 6.960088], [3.495141, 8.688191, 8.694281], [5.21776, 6.956582, 8.700077], [5.218988, 8.694487, 6.960989], [6.962913, 0.005517, 0.01429], [6.950399, 1.747095, 1.752451], [8.661626, 0.007582, 1.780491], [8.653808, 1.779669, 0.021738], [6.943408, 0.003619, 3.498709], [6.952594, 1.74922, 5.224523], [8.689213, 0.003979, 5.221711], [8.689666, 1.747095, 3.491718], [6.944194, 0.00328, 6.951467], [6.950829, 1.747419, 8.701638], [8.644563, 0.009365, 8.666958], [8.686262, 1.749041, 6.952366], [6.941886, 3.496645, 0.008692], [6.951347, 5.220635, 1.754369], [8.688724, 3.489523, 1.753393], [8.689998, 5.219429, 0.009662], [6.952929, 3.484139, 3.489188], [6.953992, 5.220985, 5.226083], [8.688868, 3.485436, 5.225648], [8.687748, 5.220635, 3.490771], [6.952717, 3.485304, 6.963068], [6.953939, 5.22024, 8.698472], [8.689826, 3.487775, 8.701708], [8.691013, 5.220339, 6.962788], [6.942529, 6.944971, 0.008363], [6.95063, 8.69582, 1.752258], [8.687541, 6.94955, 1.754576], [8.64863, 8.660653, 0.023471], [6.952474, 6.958071, 3.489644], [6.952886, 8.693258, 5.224213], [8.689798, 6.956737, 5.225398], [8.689859, 8.69582, 3.491487], [6.952124, 6.956597, 6.962327], [6.951245, 8.694849, 8.701183], [8.686814, 6.949364, 8.70021], [8.684915, 8.693486, 6.951038]]}}, {"cell": "clean Σ5(210) tilt boundary", "dft_version": "0.2.0", "k_mesh": [5, 4, 2], "energy_eV": -514375.4687607335, "stress_GPa": [[2.1371, 0.0001, -0.1348], [0.0001, 3.2277, -0.0637], [-0.1348, -0.0637, -0.5934]], "total_site_moment_bohr_magnetons": 72.12, "start_made_by": "relaxation in the learned potential PET-OMat", "start_angstrom": {"symbols": ["Ni", "Ni", "Ni", "Ni", "Ni", "Ni", "Ni", "Ni", "Ni", "Ni", "Ni", "Ni", "Ni", "Ni", "Ni", "Ni", "Ni", "Ni", "Ni", "Ni", "Ni", "Ni", "Ni", "Ni", "Ni", "Ni", "Ni", "Ni", "Ni", "Ni", "Ni", "Ni", "Ni", "Ni", "Ni", "Ni", "Ni", "Ni", "Ni", "Ni", "Ni", "Ni", "Ni", "Ni", "Ni", "Ni", "Ni", "Ni", "Ni", "Ni", "Ni", "Ni", "Ni", "Ni", "Ni", "Ni", "Ni", "Ni", "Ni", "Ni", "Ni", "Ni", "Ni", "Ni", "Ni", "Ni", "Ni", "Ni", "Ni", "Ni", "Ni", "Ni", "Ni", "Ni", "Ni", "Ni", "Ni", "Ni", "Ni", "Ni", "Ni", "Ni", "Ni", "Ni", "Ni", "Ni", "Ni", "Ni"], "cell": [[6.9568, 0.0, 0.0], [0.0, 7.777939, -0.0], [-0.028987, 1.490772, 17.769768]], "positions": [[1.725689, 1.976491, 14.00694], [3.465594, 3.524766, 14.529342], [1.725414, 5.067471, 15.390601], [1.724205, 2.766764, 16.230009], [3.46329, 4.294978, 16.908952], [6.940482, 1.99427, 17.748361], [1.750888, 2.046204, 0.839851], [3.490792, 3.594479, 1.362253], [3.485547, 1.214253, 2.464736], [1.741833, 2.018969, 4.109696], [1.741341, 7.460923, 3.548519], [6.948535, 8.245686, 12.904457], [1.735941, 1.999016, 11.820674], [3.474649, 3.552001, 11.259497], [3.475516, 1.204352, 10.425096], [1.737266, 2.798121, 9.601908], [1.737673, 8.230225, 8.861344], [3.477462, 2.002513, 8.084547], [1.73902, 3.568457, 7.284646], [1.739609, 1.229714, 6.507849], [3.479215, 2.772849, 5.767285], [3.480165, 0.477648, 4.944097], [3.464889, 5.86546, 14.00694], [5.204794, 7.413736, 14.529342], [3.464614, 8.956441, 15.390601], [3.463405, 6.655733, 16.230009], [5.20249, 8.183947, 16.908952], [1.722882, 5.88324, 17.748361], [3.490088, 5.935173, 0.839851], [5.229992, 7.483448, 1.362253], [5.224747, 5.103223, 2.464736], [3.481033, 5.907939, 4.109696], [3.480541, 3.571954, 3.548519], [1.730935, 4.356716, 12.904457], [3.475141, 5.887986, 11.820674], [5.213849, 7.44097, 11.259497], [5.214716, 5.093322, 10.425096], [3.476466, 6.68709, 9.601908], [3.476873, 4.341256, 8.861344], [5.216662, 5.891482, 8.084547], [3.47822, 7.457426, 7.284646], [3.478809, 5.118683, 6.507849], [5.218415, 6.661819, 5.767285], [5.219365, 4.366617, 4.944097], [5.204089, 1.976491, 14.00694], [6.943994, 3.524766, 14.529342], [5.203814, 5.067471, 15.390601], [5.202605, 2.766764, 16.230009], [6.94169, 4.294978, 16.908952], [3.462082, 1.99427, 17.748361], [5.229288, 2.046204, 0.839851], [6.969192, 3.594479, 1.362253], [6.963947, 1.214253, 2.464736], [5.220233, 2.018969, 4.109696], [5.219741, 7.460923, 3.548519], [3.470135, 8.245686, 12.904457], [5.214341, 1.999016, 11.820674], [6.953049, 3.552001, 11.259497], [6.953916, 1.204352, 10.425096], [5.215666, 2.798121, 9.601908], [5.216073, 8.230225, 8.861344], [6.955862, 2.002513, 8.084547], [5.21742, 3.568457, 7.284646], [5.218009, 1.229714, 6.507849], [6.957615, 2.772849, 5.767285], [6.958565, 0.477648, 4.944097], [6.943289, 5.86546, 14.00694], [1.726394, 7.413736, 14.529342], [6.943014, 8.956441, 15.390601], [6.941805, 6.655733, 16.230009], [1.72409, 8.183947, 16.908952], [5.201282, 5.88324, 17.748361], [6.968488, 5.935173, 0.839851], [1.751592, 7.483448, 1.362253], [1.746347, 5.103223, 2.464736], [6.959433, 5.907939, 4.109696], [6.958941, 3.571954, 3.548519], [5.209335, 4.356716, 12.904457], [6.953541, 5.887986, 11.820674], [1.735449, 7.44097, 11.259497], [1.736316, 5.093322, 10.425096], [6.954866, 6.68709, 9.601908], [6.955273, 4.341256, 8.861344], [1.738262, 5.891482, 8.084547], [6.95662, 7.457426, 7.284646], [6.957209, 5.118683, 6.507849], [1.740015, 6.661819, 5.767285], [1.740965, 4.366617, 4.944097]]}, "relaxed_by_dft_angstrom": {"symbols": ["Ni", "Ni", "Ni", "Ni", "Ni", "Ni", "Ni", "Ni", "Ni", "Ni", "Ni", "Ni", "Ni", "Ni", "Ni", "Ni", "Ni", "Ni", "Ni", "Ni", "Ni", "Ni", "Ni", "Ni", "Ni", "Ni", "Ni", "Ni", "Ni", "Ni", "Ni", "Ni", "Ni", "Ni", "Ni", "Ni", "Ni", "Ni", "Ni", "Ni", "Ni", "Ni", "Ni", "Ni", "Ni", "Ni", "Ni", "Ni", "Ni", "Ni", "Ni", "Ni", "Ni", "Ni", "Ni", "Ni", "Ni", "Ni", "Ni", "Ni", "Ni", "Ni", "Ni", "Ni", "Ni", "Ni", "Ni", "Ni", "Ni", "Ni", "Ni", "Ni", "Ni", "Ni", "Ni", "Ni", "Ni", "Ni", "Ni", "Ni", "Ni", "Ni", "Ni", "Ni", "Ni", "Ni", "Ni", "Ni"], "cell": [[6.9568, 0.0, 0.0], [0.0, 7.777939, 0.0], [-0.028987, 1.490772, 17.769768]], "positions": [[1.725985, 1.972552, 14.000252], [3.465675, 3.532944, 14.53777], [1.725301, 5.07047, 15.395501], [1.724402, 2.764962, 16.223142], [3.463093, 4.296779, 16.915819], [6.940594, 1.991271, 17.74346], [1.750807, 2.038026, 0.831423], [3.490496, 3.598417, 1.368941], [3.485881, 1.221099, 2.466996], [1.742325, 2.009432, 4.12137], [1.741879, 7.462393, 3.549347], [6.948201, 8.238841, 12.902197], [1.735403, 1.997546, 11.819846], [3.474157, 3.561537, 11.247823], [3.475233, 1.210341, 10.416541], [1.736974, 2.797215, 9.600503], [1.737571, 8.229402, 8.856808], [3.477402, 2.004237, 8.085435], [1.739079, 3.566733, 7.283758], [1.739711, 1.230537, 6.512385], [3.479508, 2.773755, 5.76869], [3.480449, 0.471659, 4.952652], [3.465185, 5.861522, 14.000252], [5.204875, 7.421913, 14.53777], [3.464501, 8.95944, 15.395501], [3.463602, 6.653932, 16.223142], [5.202293, 8.185749, 16.915819], [1.722994, 5.880241, 17.74346], [3.490007, 5.926995, 0.831423], [5.229696, 7.487387, 1.368941], [5.225081, 5.110068, 2.466996], [3.481525, 5.898402, 4.12137], [3.481079, 3.573424, 3.549347], [1.730601, 4.349871, 12.902197], [3.474603, 5.886515, 11.819846], [5.213357, 7.450507, 11.247823], [5.214433, 5.09931, 10.416541], [3.476174, 6.686184, 9.600503], [3.476771, 4.340433, 8.856808], [5.216602, 5.893207, 8.085435], [3.478279, 7.455702, 7.283758], [3.478911, 5.119506, 6.512385], [5.218708, 6.662724, 5.76869], [5.219649, 4.360629, 4.952652], [5.204385, 1.972552, 14.000252], [6.944075, 3.532944, 14.53777], [5.203701, 5.07047, 15.395501], [5.202802, 2.764962, 16.223142], [6.941493, 4.296779, 16.915819], [3.462194, 1.991271, 17.74346], [5.229207, 2.038026, 0.831423], [6.968896, 3.598417, 1.368941], [6.964281, 1.221099, 2.466996], [5.220725, 2.009432, 4.12137], [5.220279, 7.462393, 3.549347], [3.469801, 8.238841, 12.902197], [5.213803, 1.997546, 11.819846], [6.952557, 3.561537, 11.247823], [6.953633, 1.210341, 10.416541], [5.215374, 2.797215, 9.600503], [5.215971, 8.229402, 8.856808], [6.955802, 2.004237, 8.085435], [5.217479, 3.566733, 7.283758], [5.218111, 1.230537, 6.512385], [6.957908, 2.773755, 5.76869], [6.958849, 0.471659, 4.952652], [6.943585, 5.861522, 14.000252], [1.726475, 7.421913, 14.53777], [6.942901, 8.95944, 15.395501], [6.942002, 6.653932, 16.223142], [1.723893, 8.185749, 16.915819], [5.201394, 5.880241, 17.74346], [6.968407, 5.926995, 0.831423], [1.751296, 7.487387, 1.368941], [1.746681, 5.110068, 2.466996], [6.959925, 5.898402, 4.12137], [6.959479, 3.573424, 3.549347], [5.209001, 4.349871, 12.902197], [6.953003, 5.886515, 11.819846], [1.734957, 7.450507, 11.247823], [1.736033, 5.09931, 10.416541], [6.954574, 6.686184, 9.600503], [6.955171, 4.340433, 8.856808], [1.738202, 5.893207, 8.085435], [6.956679, 7.455702, 7.283758], [6.957311, 5.119506, 6.512385], [1.740308, 6.662724, 5.76869], [1.741249, 4.360629, 4.952652]]}}, {"cell": "Σ5(210) tilt boundary with one Cl", "site": "in place of one Ni, with the grains slid, 5 neighbours at 2.12–2.41 Å and the next at 2.70", "energy_from_the_grain_eV": -1.482, "dft_version": "0.2.0", "k_mesh": [5, 4, 2], "energy_eV": -509612.74175199925, "stress_GPa": [[0.9901, 0.0021, -0.1251], [0.0021, 1.5337, 0.1012], [-0.1251, 0.1012, -1.6555]], "total_site_moment_bohr_magnetons": 70.67, "start_made_by": "relaxation in the learned potential PET-OMat", "start_angstrom": {"symbols": ["Ni", "Ni", "Ni", "Ni", "Ni", "Ni", "Ni", "Ni", "Ni", "Ni", "Ni", "Ni", "Ni", "Ni", "Ni", "Cl", "Ni", "Ni", "Ni", "Ni", "Ni", "Ni", "Ni", "Ni", "Ni", "Ni", "Ni", "Ni", "Ni", "Ni", "Ni", "Ni", "Ni", "Ni", "Ni", "Ni", "Ni", "Ni", "Ni", "Ni", "Ni", "Ni", "Ni", "Ni", "Ni", "Ni", "Ni", "Ni", "Ni", "Ni", "Ni", "Ni", "Ni", "Ni", "Ni", "Ni", "Ni", "Ni", "Ni", "Ni", "Ni", "Ni", "Ni", "Ni", "Ni", "Ni", "Ni", "Ni", "Ni", "Ni", "Ni", "Ni", "Ni", "Ni", "Ni", "Ni", "Ni", "Ni", "Ni", "Ni", "Ni", "Ni", "Ni", "Ni", "Ni", "Ni", "Ni", "Ni"], "cell": [[6.9568, 0.0, 0.0], [0.0, 7.777939, 0.0], [-0.028987, 1.490772, 17.769768]], "positions": [[1.728604, 2.851002, 13.764104], [3.45693, 4.405751, 14.511379], [1.726915, 6.001162, 15.352767], [1.726092, 3.640729, 16.163044], [3.462428, 5.195453, 16.728938], [6.943378, 2.843506, 17.809716], [1.745618, 2.177872, 1.679709], [3.481948, 3.743053, 1.141785], [3.483908, 0.654855, 2.524277], [1.744145, 1.391497, 4.100568], [1.744516, 6.837905, 3.342434], [6.957602, 9.05148, 12.972906], [1.727732, 2.017348, 11.502878], [3.460033, 3.642465, 12.126692], [3.581135, 0.511741, 10.523627], [1.73901, 2.675818, 9.478308], [1.739633, 7.595654, 8.884992], [3.471231, 1.356022, 8.01977], [1.741497, 2.985371, 7.149691], [1.741956, 0.626367, 6.459025], [3.480642, 2.175525, 5.667995], [3.484577, -0.148761, 4.869669], [3.466311, 6.757367, 13.826126], [5.206281, 8.304853, 14.522629], [3.461619, 9.882856, 15.333193], [3.467384, 7.539011, 16.193459], [5.20468, 9.098963, 16.727738], [1.721075, 6.731463, 17.815645], [3.484665, 6.068895, 1.670139], [5.222935, 7.634846, 1.138253], [5.223706, 4.542917, 2.521946], [3.48516, 5.28557, 4.083081], [3.484203, 2.942847, 3.347795], [1.728901, 5.180916, 12.993216], [3.507716, 5.971686, 11.611375], [5.208144, 7.531745, 12.187824], [5.212129, 4.484889, 10.504899], [3.51738, 6.08788, 9.40662], [3.54681, 3.776052, 8.784112], [5.219223, 5.281441, 7.975603], [3.475973, 6.863283, 7.172882], [3.48614, 4.528157, 6.413997], [5.221251, 6.072642, 5.648536], [5.222017, 3.734467, 4.86497], [5.206794, 2.864014, 13.814701], [6.956126, 4.405629, 14.511017], [5.20521, 5.995307, 15.351845], [5.204336, 3.649109, 16.183125], [6.946959, 5.19541, 16.72863], [3.455673, 2.843304, 17.809663], [5.223825, 2.178541, 1.672576], [6.963988, 3.742922, 1.141636], [6.963448, 0.654857, 2.52417], [5.222604, 1.395341, 4.093411], [5.223002, 6.836894, 3.341148], [3.456384, 9.051352, 12.972106], [5.207032, 2.087409, 11.600847], [6.955287, 3.642047, 12.125586], [6.842664, 0.511826, 10.52591], [5.21797, 2.150981, 9.406798], [5.217594, 7.621306, 8.783096], [6.967516, 1.355902, 8.021939], [5.220761, 2.962601, 7.171455], [5.221092, 0.63155, 6.433549], [6.961879, 2.175529, 5.668007], [6.959097, -0.148747, 4.869619], [6.947443, 6.757121, 13.826166], [1.728143, 8.295881, 14.500623], [6.948814, 9.883002, 15.333218], [6.941093, 7.538942, 16.193337], [1.726031, 9.085999, 16.722732], [5.199489, 6.728519, 17.815507], [6.963356, 6.068898, 1.669837], [1.744693, 7.635405, 1.136156], [1.745186, 4.542859, 2.52731], [6.960071, 5.28552, 4.083098], [6.961656, 2.942788, 3.347604], [5.207182, 5.152383, 13.005596], [6.907214, 5.970804, 11.61107], [1.729564, 7.50048, 12.076931], [1.733375, 4.721696, 10.524991], [6.918367, 6.089542, 9.406432], [6.889393, 3.776251, 8.787574], [1.740701, 5.326228, 7.976131], [6.963841, 6.863752, 7.172924], [6.955021, 4.52821, 6.414728], [1.742683, 6.071221, 5.645952], [1.743369, 3.737074, 4.864852]]}, "relaxed_by_dft_angstrom": {"symbols": ["Ni", "Ni", "Ni", "Ni", "Ni", "Ni", "Ni", "Ni", "Ni", "Ni", "Ni", "Ni", "Ni", "Ni", "Ni", "Cl", "Ni", "Ni", "Ni", "Ni", "Ni", "Ni", "Ni", "Ni", "Ni", "Ni", "Ni", "Ni", "Ni", "Ni", "Ni", "Ni", "Ni", "Ni", "Ni", "Ni", "Ni", "Ni", "Ni", "Ni", "Ni", "Ni", "Ni", "Ni", "Ni", "Ni", "Ni", "Ni", "Ni", "Ni", "Ni", "Ni", "Ni", "Ni", "Ni", "Ni", "Ni", "Ni", "Ni", "Ni", "Ni", "Ni", "Ni", "Ni", "Ni", "Ni", "Ni", "Ni", "Ni", "Ni", "Ni", "Ni", "Ni", "Ni", "Ni", "Ni", "Ni", "Ni", "Ni", "Ni", "Ni", "Ni", "Ni", "Ni", "Ni", "Ni", "Ni", "Ni"], "cell": [[6.9568, 0.0, 0.0], [0.0, 7.777939, 0.0], [-0.028987, 1.490772, 17.769768]], "positions": [[1.727925, 2.861056, 13.783497], [3.460373, 4.404066, 14.513776], [1.726518, 5.998212, 15.344768], [1.725482, 3.640231, 16.16995], [3.462112, 5.202002, 16.729487], [6.942155, 2.855079, 17.817208], [1.746439, 2.176142, 1.697247], [3.483102, 3.741983, 1.13389], [3.482652, 0.642444, 2.52823], [1.743936, 1.401797, 4.089232], [1.744538, 6.839259, 3.34006], [6.951182, 9.063918, 12.987721], [1.728196, 2.021508, 11.542089], [3.469611, 3.645593, 12.165381], [3.573674, 0.494813, 10.523109], [1.741309, 2.721715, 9.536402], [1.739737, 7.588074, 8.837818], [3.483583, 1.348726, 7.991012], [1.741473, 2.977718, 7.139556], [1.741841, 0.622017, 6.446577], [3.481305, 2.174858, 5.659493], [3.485535, -0.146077, 4.856202], [3.465482, 6.763842, 13.832721], [5.20551, 8.29882, 14.520315], [3.464894, 9.881347, 15.32784], [3.46521, 7.537564, 16.197408], [5.20425, 9.101271, 16.72732], [1.721234, 6.742893, 17.824126], [3.486653, 6.067707, 1.687814], [5.2245, 7.634803, 1.131354], [5.223857, 4.530889, 2.525058], [3.483887, 5.297463, 4.070272], [3.483785, 2.943655, 3.343702], [1.728712, 5.194702, 13.007961], [3.508165, 5.975263, 11.608309], [5.208161, 7.535314, 12.195451], [5.212146, 4.466411, 10.509895], [3.502748, 6.073344, 9.404944], [3.552465, 3.766042, 8.760468], [5.218978, 5.281326, 7.973951], [3.473748, 6.857252, 7.169792], [3.489006, 4.522644, 6.398602], [5.220903, 6.06867, 5.64854], [5.221832, 3.739341, 4.84786], [5.206136, 2.873386, 13.814644], [6.951105, 4.403945, 14.513537], [5.204906, 5.995094, 15.345712], [5.20377, 3.647447, 16.187473], [6.946583, 5.201882, 16.729411], [3.457384, 2.855063, 17.817193], [5.22487, 2.177808, 1.692901], [6.965812, 3.742008, 1.133863], [6.965019, 0.642453, 2.528217], [5.222342, 1.406811, 4.07965], [5.222852, 6.836717, 3.339864], [3.463045, 9.064093, 12.986828], [5.20782, 2.084353, 11.591449], [6.946357, 3.645432, 12.164558], [6.850376, 0.495149, 10.525649], [5.218339, 2.128837, 9.400442], [5.216909, 7.614224, 8.787453], [6.954456, 1.348555, 7.992502], [5.22043, 2.960423, 7.163053], [5.220515, 0.622777, 6.415955], [6.960737, 2.174665, 5.659745], [6.957985, -0.146064, 4.856028], [6.946917, 6.763664, 13.832773], [1.727463, 8.292822, 14.501393], [6.944916, 9.881397, 15.327915], [6.942148, 7.537589, 16.197291], [1.725909, 9.094632, 16.720605], [5.199818, 6.7406, 17.821295], [6.963112, 6.06772, 1.688023], [1.746099, 7.633609, 1.127031], [1.745412, 4.530049, 2.532222], [6.960854, 5.297439, 4.070482], [6.962015, 2.943634, 3.34375], [5.207107, 5.179171, 13.016773], [6.908059, 5.974554, 11.608186], [1.729864, 7.49801, 12.113374], [1.732439, 4.728193, 10.553149], [6.932735, 6.075989, 9.404825], [6.884322, 3.767028, 8.76357], [1.740238, 5.316242, 7.953325], [6.965441, 6.85755, 7.169573], [6.951889, 4.522503, 6.399161], [1.74252, 6.067715, 5.638624], [1.743337, 3.739358, 4.856039]]}}, {"cell": "Σ5(210) tilt boundary with one Cl", "site": "in place of one Ni, 0.2 Å from site 1, with like sites only 2.18 Å apart, 9 neighbours at 2.16–2.72 Å and the next at 2.99", "energy_from_the_grain_eV": -1.469, "dft_version": "0.2.0", "k_mesh": [5, 4, 2], "energy_eV": -509612.73550520657, "stress_GPa": [[1.1456, -0.0061, -0.1226], [-0.0061, 1.8441, -0.0528], [-0.1226, -0.0528, -1.3102]], "total_site_moment_bohr_magnetons": 70.53, "start_made_by": "relaxation in the learned potential PET-OMat", "start_angstrom": {"symbols": ["Ni", "Ni", "Ni", "Ni", "Ni", "Ni", "Ni", "Ni", "Ni", "Ni", "Ni", "Ni", "Ni", "Ni", "Ni", "Ni", "Ni", "Ni", "Ni", "Ni", "Ni", "Ni", "Ni", "Ni", "Ni", "Ni", "Ni", "Ni", "Ni", "Ni", "Ni", "Ni", "Ni", "Ni", "Ni", "Ni", "Ni", "Ni", "Ni", "Ni", "Ni", "Ni", "Ni", "Ni", "Ni", "Ni", "Ni", "Ni", "Ni", "Ni", "Ni", "Cl", "Ni", "Ni", "Ni", "Ni", "Ni", "Ni", "Ni", "Ni", "Ni", "Ni", "Ni", "Ni", "Ni", "Ni", "Ni", "Ni", "Ni", "Ni", "Ni", "Ni", "Ni", "Ni", "Ni", "Ni", "Ni", "Ni", "Ni", "Ni", "Ni", "Ni", "Ni", "Ni", "Ni", "Ni", "Ni", "Ni"], "cell": [[6.9568, 0.0, 0.0], [0.0, 7.777939, 0.0], [-0.028987, 1.490772, 17.769768]], "positions": [[1.727792, 1.980691, 14.002106], [3.466102, 3.538347, 14.539201], [1.729043, 5.073287, 15.385799], [1.728228, 2.77244, 16.229237], [3.464578, 4.306204, 16.921599], [6.940729, 1.969901, 17.75887], [1.746263, 2.01609, 0.869554], [3.4913, 3.603805, 1.377095], [3.485446, 1.237543, 2.491209], [1.739545, 2.001419, 4.123791], [1.777305, 7.460144, 3.582014], [6.948625, 8.243013, 12.906324], [1.734104, 1.997211, 11.82219], [3.474311, 3.559516, 11.254449], [3.475221, 1.211078, 10.420476], [1.735253, 2.796417, 9.603605], [1.737218, 8.231002, 8.863335], [3.477014, 2.004577, 8.089134], [1.732016, 3.564923, 7.28523], [1.731371, 1.234239, 6.520557], [3.478699, 2.778538, 5.778613], [3.479537, 0.485648, 4.990373], [3.465278, 5.864809, 13.992876], [5.201918, 7.429626, 14.539363], [3.465124, 8.971414, 15.396481], [3.46519, 6.660688, 16.207146], [5.200573, 8.204471, 16.914669], [1.743953, 5.900867, 17.721448], [3.490712, 5.932307, 0.778945], [5.1944, 7.476539, 1.382995], [5.070843, 5.222179, 2.536251], [3.480701, 5.897437, 4.236381], [3.480305, 3.570327, 3.56589], [1.731687, 4.352393, 12.90223], [3.474481, 5.88657, 11.818064], [5.214203, 7.451155, 11.253171], [5.214699, 5.097542, 10.422581], [3.47583, 6.686667, 9.60679], [3.476461, 4.335905, 8.8672], [5.216803, 5.890014, 8.098586], [3.477684, 7.454092, 7.296659], [3.478101, 5.108094, 6.538966], [5.227753, 6.657293, 5.793453], [5.2409, 4.351921, 4.9506], [5.202871, 1.981097, 14.001875], [6.944796, 3.539339, 14.534027], [5.201045, 5.073478, 15.385807], [5.200138, 2.771918, 16.229361], [6.941432, 4.284554, 16.880461], [3.462879, 2.020243, 17.749675], [5.23439, 2.015064, 0.871213], [6.974555, 3.679816, 1.286476], [6.962611, 1.009252, 2.526938], [5.22109, 2.00119, 4.124709], [5.182931, 7.460716, 3.581868], [3.469914, 8.243125, 12.904041], [5.214687, 1.996881, 11.822179], [6.952479, 3.561078, 11.252974], [6.953728, 1.212199, 10.416921], [5.216497, 2.79641, 9.603654], [5.215771, 8.230916, 8.863381], [6.955511, 2.010161, 8.077187], [5.223464, 3.564879, 7.28552], [5.22527, 1.234176, 6.520679], [6.957407, 2.787635, 5.724197], [6.95823, 0.458815, 4.971485], [6.94386, 5.869094, 14.001319], [1.730502, 7.429597, 14.539611], [6.943143, 8.975055, 15.395389], [6.942516, 6.679949, 16.208247], [1.727103, 8.205267, 16.914043], [5.184188, 5.899272, 17.724953], [6.968389, 5.962278, 0.887764], [1.786284, 7.477894, 1.382971], [1.899438, 5.223728, 2.533593], [6.95898, 5.895258, 4.10096], [6.956357, 3.537538, 3.433378], [5.208328, 4.35243, 12.902313], [6.952769, 5.885687, 11.823817], [1.734226, 7.451131, 11.25318], [1.735826, 5.097318, 10.422827], [6.954283, 6.685881, 9.609905], [6.954906, 4.339288, 8.864235], [1.737088, 5.889877, 8.098702], [6.956237, 7.455665, 7.301903], [6.956754, 5.118274, 6.520098], [1.729997, 6.656892, 5.793358], [1.718051, 4.351698, 4.949184]]}, "relaxed_by_dft_angstrom": {"symbols": ["Ni", "Ni", "Ni", "Ni", "Ni", "Ni", "Ni", "Ni", "Ni", "Ni", "Ni", "Ni", "Ni", "Ni", "Ni", "Ni", "Ni", "Ni", "Ni", "Ni", "Ni", "Ni", "Ni", "Ni", "Ni", "Ni", "Ni", "Ni", "Ni", "Ni", "Ni", "Ni", "Ni", "Ni", "Ni", "Ni", "Ni", "Ni", "Ni", "Ni", "Ni", "Ni", "Ni", "Ni", "Ni", "Ni", "Ni", "Ni", "Ni", "Ni", "Ni", "Cl", "Ni", "Ni", "Ni", "Ni", "Ni", "Ni", "Ni", "Ni", "Ni", "Ni", "Ni", "Ni", "Ni", "Ni", "Ni", "Ni", "Ni", "Ni", "Ni", "Ni", "Ni", "Ni", "Ni", "Ni", "Ni", "Ni", "Ni", "Ni", "Ni", "Ni", "Ni", "Ni", "Ni", "Ni", "Ni", "Ni"], "cell": [[6.9568, 0.0, 0.0], [0.0, 7.777939, 0.0], [-0.028987, 1.490772, 17.769768]], "positions": [[1.72497, 1.975745, 13.999128], [3.466275, 3.531857, 14.529472], [1.728112, 5.067198, 15.375164], [1.72586, 2.769667, 16.222636], [3.464243, 4.300113, 16.91166], [6.940568, 1.971529, 17.758042], [1.76523, 2.011475, 0.853343], [3.491729, 3.60526, 1.377269], [3.485319, 1.235699, 2.49581], [1.74501, 2.009513, 4.13283], [1.77291, 7.468058, 3.584407], [6.948547, 8.241098, 12.900827], [1.734559, 1.993698, 11.820373], [3.474033, 3.555204, 11.254874], [3.475092, 1.206931, 10.421978], [1.735411, 2.794307, 9.605544], [1.737006, 8.229399, 8.867056], [3.477019, 2.003498, 8.092075], [1.733792, 3.564116, 7.29125], [1.732713, 1.232752, 6.525246], [3.478629, 2.775873, 5.78074], [3.479575, 0.481432, 4.99342], [3.465783, 5.861379, 13.992299], [5.201427, 7.424143, 14.533146], [3.465045, 8.966772, 15.39061], [3.464692, 6.657767, 16.20947], [5.200457, 8.204731, 16.907763], [1.752036, 5.892886, 17.706756], [3.490111, 5.93395, 0.787674], [5.199812, 7.476767, 1.382402], [5.057761, 5.238392, 2.546233], [3.480786, 5.902886, 4.226001], [3.480472, 3.579505, 3.56802], [1.730656, 4.347152, 12.898585], [3.474462, 5.881692, 11.818721], [5.212269, 7.44648, 11.255689], [5.214357, 5.094118, 10.422202], [3.475936, 6.683897, 9.608018], [3.476378, 4.335179, 8.869687], [5.216203, 5.889476, 8.098607], [3.47776, 7.454804, 7.299709], [3.478127, 5.111859, 6.541768], [5.228135, 6.660594, 5.796372], [5.233958, 4.355123, 4.959899], [5.206328, 1.975754, 13.999212], [6.944483, 3.53715, 14.535102], [5.2023, 5.067503, 15.375738], [5.20221, 2.769597, 16.222949], [6.941896, 4.275256, 16.877983], [3.462313, 2.015502, 17.745705], [5.21492, 2.010155, 0.854887], [6.974694, 3.754922, 1.318593], [6.962835, 1.01609, 2.530477], [5.21575, 2.009262, 4.133679], [5.188542, 7.469245, 3.584483], [3.469886, 8.241714, 12.90315], [5.21437, 1.993733, 11.820473], [6.952437, 3.556824, 11.253842], [6.953416, 1.206374, 10.419389], [5.216395, 2.794304, 9.605624], [5.215893, 8.229421, 8.867021], [6.955439, 2.008576, 8.082345], [5.221676, 3.563958, 7.291251], [5.224063, 1.232846, 6.52519], [6.957634, 2.789139, 5.732594], [6.95841, 0.469832, 4.971085], [6.944062, 5.865962, 13.994841], [1.730996, 7.424084, 14.533483], [6.943301, 8.967325, 15.389796], [6.942531, 6.671943, 16.198319], [1.726828, 8.205072, 16.907634], [5.175326, 5.892729, 17.709231], [6.968943, 5.979899, 0.845435], [1.780792, 7.478856, 1.382315], [1.912003, 5.239287, 2.54255], [6.958911, 5.905871, 4.127999], [6.956836, 3.528193, 3.465577], [5.209475, 4.347249, 12.898627], [6.952929, 5.882492, 11.820025], [1.735843, 7.446509, 11.255502], [1.735684, 5.094117, 10.422183], [6.954223, 6.683267, 9.609895], [6.954773, 4.338298, 8.865354], [1.737703, 5.889502, 8.098654], [6.956264, 7.457054, 7.303469], [6.956785, 5.116543, 6.522896], [1.729748, 6.660166, 5.79616], [1.725148, 4.354807, 4.958392]]}}, {"cell": "Σ5(210) tilt boundary with one Cl", "site": "in place of one Ni, 0.6 Å from site 3, 4 neighbours at 2.24–2.31 Å and the next at 2.69", "energy_from_the_grain_eV": -1.223, "dft_version": "0.2.0", "k_mesh": [5, 4, 2], "energy_eV": -509612.44843967055, "stress_GPa": [[0.6986, 0.1241, -0.1067], [0.1241, 1.269, -0.0811], [-0.1067, -0.0811, -2.687]], "total_site_moment_bohr_magnetons": 70.67, "start_made_by": "relaxation in the learned potential PET-OMat", "start_angstrom": {"symbols": ["Ni", "Ni", "Ni", "Ni", "Ni", "Ni", "Ni", "Ni", "Ni", "Ni", "Ni", "Ni", "Ni", "Ni", "Ni", "Ni", "Ni", "Ni", "Ni", "Ni", "Ni", "Ni", "Ni", "Ni", "Ni", "Ni", "Ni", "Ni", "Ni", "Ni", "Ni", "Ni", "Ni", "Ni", "Ni", "Ni", "Ni", "Ni", "Ni", "Ni", "Ni", "Ni", "Ni", "Ni", "Ni", "Ni", "Ni", "Ni", "Ni", "Ni", "Ni", "Ni", "Ni", "Ni", "Ni", "Cl", "Ni", "Ni", "Ni", "Ni", "Ni", "Ni", "Ni", "Ni", "Ni", "Ni", "Ni", "Ni", "Ni", "Ni", "Ni", "Ni", "Ni", "Ni", "Ni", "Ni", "Ni", "Ni", "Ni", "Ni", "Ni", "Ni", "Ni", "Ni", "Ni", "Ni", "Ni", "Ni"], "cell": [[6.9568, 0.0, 0.0], [0.0, 7.777939, 0.0], [-0.028987, 1.490772, 17.769768]], "positions": [[1.674398, 2.031766, 14.022212], [3.472379, 3.504498, 14.573718], [1.709139, 5.067848, 15.421349], [1.723854, 2.781602, 16.266402], [3.464064, 4.318959, 16.933695], [6.943761, 2.016927, 17.782459], [1.751475, 2.068544, 0.86947], [3.492625, 3.624981, 1.378132], [3.491028, 1.237413, 2.484226], [1.747541, 2.022969, 4.11584], [1.747245, 7.471609, 3.565533], [6.899186, 8.245521, 12.909459], [1.690724, 2.038036, 11.8135], [3.483976, 3.517225, 11.224961], [3.484385, 1.243805, 10.344277], [1.739745, 2.793392, 9.574464], [1.743265, 8.23555, 8.820007], [3.482739, 2.015016, 8.049433], [1.745861, 3.573487, 7.267939], [1.744487, 1.238537, 6.492904], [3.485466, 2.782785, 5.758402], [3.48609, 0.481843, 4.952811], [3.493081, 5.766831, 14.052223], [5.238645, 7.443797, 14.652868], [3.468316, 9.016653, 15.484217], [3.46745, 6.674839, 16.2502], [5.207412, 8.206974, 16.966647], [1.725927, 5.903159, 17.761658], [3.492557, 5.953744, 0.85779], [5.232957, 7.517909, 1.395837], [5.226057, 5.125363, 2.479624], [3.486264, 5.90937, 4.124137], [3.486037, 3.586737, 3.551589], [1.7273, 4.323066, 12.909844], [3.508793, 5.77309, 11.779173], [5.254212, 7.45527, 11.144274], [5.240456, 5.08026, 10.382838], [3.483416, 6.685867, 9.584773], [3.481484, 4.341629, 8.848061], [5.223116, 5.894262, 8.073688], [3.483379, 7.459186, 7.273145], [3.483638, 5.124564, 6.506598], [5.222637, 6.667303, 5.769172], [5.224183, 4.371421, 4.949652], [5.234412, 1.996002, 14.017523], [6.934821, 3.565888, 14.581565], [5.225798, 5.070916, 15.440108], [5.207353, 2.779264, 16.262138], [6.946524, 4.311908, 16.956568], [3.464622, 2.029953, 17.796272], [5.235201, 2.069218, 0.865778], [6.972104, 3.631882, 1.385724], [6.967334, 1.236038, 2.485897], [5.225429, 2.02276, 4.116206], [5.224048, 7.470779, 3.564435], [3.160865, 7.669009, 12.909238], [5.246928, 2.00438, 11.813576], [6.949289, 3.575321, 11.220876], [6.955397, 1.221679, 10.38137], [5.223644, 2.790606, 9.576608], [5.224233, 8.233332, 8.817935], [6.962222, 2.008128, 8.060511], [5.222899, 3.573645, 7.269783], [5.224637, 1.23827, 6.494539], [6.963024, 2.782673, 5.760655], [6.963651, 0.481824, 4.951148], [6.931846, 5.879754, 14.005496], [1.68828, 7.455939, 14.635023], [6.939369, 8.988642, 15.445904], [6.953661, 6.668161, 16.255995], [1.725854, 8.210507, 16.965816], [5.20539, 5.903611, 17.766114], [6.97191, 5.954835, 0.86604], [1.753334, 7.517004, 1.39759], [1.753777, 5.12525, 2.479078], [6.964822, 5.909882, 4.120792], [6.963935, 3.58598, 3.555567], [5.220112, 4.316334, 12.909137], [6.944406, 5.887345, 11.822094], [1.702626, 7.466972, 11.167759], [1.72495, 5.079076, 10.401786], [6.970574, 6.679647, 9.577137], [6.963268, 4.336754, 8.827682], [1.744515, 5.894131, 8.077923], [6.963367, 7.459254, 7.267505], [6.962906, 5.125848, 6.501058], [1.746908, 6.666955, 5.769547], [1.747226, 4.371394, 4.949096]]}, "relaxed_by_dft_angstrom": {"symbols": ["Ni", "Ni", "Ni", "Ni", "Ni", "Ni", "Ni", "Ni", "Ni", "Ni", "Ni", "Ni", "Ni", "Ni", "Ni", "Ni", "Ni", "Ni", "Ni", "Ni", "Ni", "Ni", "Ni", "Ni", "Ni", "Ni", "Ni", "Ni", "Ni", "Ni", "Ni", "Ni", "Ni", "Ni", "Ni", "Ni", "Ni", "Ni", "Ni", "Ni", "Ni", "Ni", "Ni", "Ni", "Ni", "Ni", "Ni", "Ni", "Ni", "Ni", "Ni", "Ni", "Ni", "Ni", "Ni", "Cl", "Ni", "Ni", "Ni", "Ni", "Ni", "Ni", "Ni", "Ni", "Ni", "Ni", "Ni", "Ni", "Ni", "Ni", "Ni", "Ni", "Ni", "Ni", "Ni", "Ni", "Ni", "Ni", "Ni", "Ni", "Ni", "Ni", "Ni", "Ni", "Ni", "Ni", "Ni", "Ni"], "cell": [[6.9568, 0.0, 0.0], [0.0, 7.777939, 0.0], [-0.028987, 1.490772, 17.769768]], "positions": [[1.673325, 2.039254, 14.021417], [3.471023, 3.499675, 14.573692], [1.709833, 5.070226, 15.425936], [1.724291, 2.779362, 16.269942], [3.463197, 4.319385, 16.93431], [6.942342, 2.016344, 17.782037], [1.752158, 2.065617, 0.87098], [3.491994, 3.620262, 1.380512], [3.490509, 1.23414, 2.483572], [1.746791, 2.026957, 4.112919], [1.747258, 7.473955, 3.565121], [6.895914, 8.243747, 12.909756], [1.688323, 2.045261, 11.815797], [3.482617, 3.511442, 11.2268], [3.484919, 1.241977, 10.340909], [1.740692, 2.790702, 9.571908], [1.743717, 8.235249, 8.818915], [3.482122, 2.015419, 8.045509], [1.746254, 3.574294, 7.266798], [1.743927, 1.240131, 6.490788], [3.485231, 2.784426, 5.756001], [3.48548, 0.486922, 4.950154], [3.490666, 5.756853, 14.05238], [5.244971, 7.439251, 14.65841], [3.469431, 9.016438, 15.488301], [3.467663, 6.674205, 16.252579], [5.205366, 8.207368, 16.968337], [1.72591, 5.90331, 17.765241], [3.491972, 5.951996, 0.864183], [5.235239, 7.513405, 1.397249], [5.225222, 5.124696, 2.480225], [3.486192, 5.913704, 4.122142], [3.485946, 3.591139, 3.553228], [1.723184, 4.320623, 12.910427], [3.507264, 5.76138, 11.780632], [5.25917, 7.451042, 11.138637], [5.238773, 5.080827, 10.379186], [3.484066, 6.685345, 9.584836], [3.480487, 4.342881, 8.846671], [5.220998, 5.895372, 8.071203], [3.48339, 7.460078, 7.270381], [3.483034, 5.125643, 6.503451], [5.222255, 6.670095, 5.767898], [5.224593, 4.375284, 4.948381], [5.238095, 2.005212, 14.017476], [6.936495, 3.562847, 14.588016], [5.223743, 5.071946, 15.443991], [5.203816, 2.780247, 16.264283], [6.945718, 4.311007, 16.959472], [3.463688, 2.028094, 17.800582], [5.23355, 2.0657, 0.867279], [6.97135, 3.628643, 1.386562], [6.967194, 1.237045, 2.484642], [5.225595, 2.02667, 4.113023], [5.224224, 7.474072, 3.565063], [3.204842, 7.668183, 12.912453], [5.251794, 2.012017, 11.814713], [6.950366, 3.57307, 11.215009], [6.952314, 1.220802, 10.383747], [5.219868, 2.791596, 9.575923], [5.222164, 8.234492, 8.815538], [6.961548, 2.008819, 8.059954], [5.221618, 3.574477, 7.268976], [5.224712, 1.239692, 6.492632], [6.96223, 2.784699, 5.759539], [6.963713, 0.484831, 4.949336], [6.933077, 5.877288, 14.00868], [1.684029, 7.45695, 14.635545], [6.936111, 8.987953, 15.443199], [6.952373, 6.664558, 16.259033], [1.7262, 8.208738, 16.965021], [5.202757, 5.90343, 17.770214], [6.971729, 5.952525, 0.865947], [1.74962, 7.51261, 1.398025], [1.752878, 5.124394, 2.480213], [6.964278, 5.913894, 4.118431], [6.963634, 3.588937, 3.556294], [5.221249, 4.31448, 12.909298], [6.944639, 5.884376, 11.821361], [1.698522, 7.467376, 11.166182], [1.724682, 5.079187, 10.399163], [6.970711, 6.676621, 9.57632], [6.963062, 4.336591, 8.823701], [1.744896, 5.895685, 8.075794], [6.962994, 7.461707, 7.267466], [6.962108, 5.127995, 6.500161], [1.746731, 6.669878, 5.768014], [1.745599, 4.375342, 4.947775]]}}, {"cell": "Σ5(210) tilt boundary with one Cl", "site": "interstitial, 5 neighbours at 2.16–2.22 Å and the next at 2.89", "energy_from_the_grain_eV": -1.08, "dft_version": "0.2.0", "k_mesh": [5, 4, 2], "energy_eV": -515457.4690336695, "stress_GPa": [[-1.2986, 0.2535, -0.1498], [0.2535, -0.461, -0.0461], [-0.1498, -0.0461, -4.5505]], "total_site_moment_bohr_magnetons": 70.89, "start_made_by": "relaxation in the learned potential PET-OMat", "start_angstrom": {"symbols": ["Ni", "Ni", "Ni", "Ni", "Ni", "Ni", "Ni", "Ni", "Ni", "Ni", "Ni", "Ni", "Ni", "Ni", "Ni", "Ni", "Ni", "Ni", "Ni", "Ni", "Ni", "Ni", "Ni", "Ni", "Ni", "Ni", "Ni", "Ni", "Ni", "Ni", "Ni", "Ni", "Ni", "Ni", "Ni", "Ni", "Ni", "Ni", "Ni", "Ni", "Ni", "Ni", "Ni", "Ni", "Ni", "Ni", "Ni", "Ni", "Ni", "Ni", "Ni", "Ni", "Ni", "Ni", "Ni", "Ni", "Ni", "Ni", "Ni", "Ni", "Ni", "Ni", "Ni", "Ni", "Ni", "Ni", "Ni", "Ni", "Ni", "Ni", "Ni", "Ni", "Ni", "Ni", "Ni", "Ni", "Ni", "Ni", "Ni", "Ni", "Ni", "Ni", "Ni", "Ni", "Ni", "Ni", "Ni", "Ni", "Cl"], "cell": [[6.9568, 0.0, 0.0], [0.0, 7.777939, 0.0], [-0.028987, 1.490772, 17.769768]], "positions": [[1.514988, 2.007605, 14.082886], [3.477577, 3.477936, 14.676101], [1.722846, 5.052149, 15.468042], [1.722432, 2.754705, 16.318244], [3.466804, 4.294966, 16.986196], [6.948625, 1.998725, 17.84646], [1.760357, 2.048348, 0.912993], [3.495186, 3.60503, 1.419072], [3.494052, 1.219474, 2.511057], [1.748614, 2.013769, 4.125364], [1.744919, 7.463792, 3.58849], [6.896389, 8.146953, 12.937599], [1.486238, 2.020659, 11.79562], [3.484495, 3.494801, 11.1634], [3.485001, 1.225035, 10.406135], [1.733346, 2.770711, 9.562575], [1.766851, 8.21072, 8.808461], [3.482402, 1.992178, 8.063144], [1.751824, 3.555374, 7.264866], [1.749353, 1.222549, 6.493379], [3.486572, 2.765362, 5.769507], [3.48701, 0.469205, 4.961927], [3.52213, 5.705901, 14.084302], [5.251739, 7.415096, 14.70138], [3.473754, 8.988822, 15.45834], [3.472136, 6.646771, 16.27938], [5.180909, 8.175747, 17.011345], [1.735513, 5.880258, 17.802289], [3.495541, 5.927711, 0.90073], [5.227613, 7.496004, 1.426634], [5.232051, 5.110095, 2.504986], [3.487666, 5.902333, 4.127799], [3.487493, 3.577595, 3.580416], [1.724408, 4.251251, 12.926799], [3.53773, 5.716628, 11.782011], [5.264901, 7.435391, 11.135984], [5.233297, 5.072842, 10.351251], [3.484195, 6.669171, 9.589803], [3.480199, 4.323634, 8.835026], [5.216547, 5.875624, 8.062467], [3.483008, 7.437836, 7.267917], [3.483642, 5.109537, 6.499363], [5.225624, 6.653149, 5.77555], [5.226325, 4.361165, 4.960393], [5.409576, 1.968791, 14.080728], [6.936201, 3.606626, 14.683324], [5.225997, 5.055758, 15.505769], [5.219528, 2.752097, 16.317101], [6.95477, 4.288742, 17.016566], [3.468663, 2.002395, 17.817549], [5.234293, 2.049759, 0.908511], [6.977171, 3.618739, 1.418982], [6.969536, 1.219483, 2.51413], [5.226985, 2.013438, 4.126915], [5.228429, 7.463707, 3.586398], [3.470165, 9.646473, 12.909638], [5.444806, 1.9844, 11.796467], [6.944342, 3.633069, 11.14025], [6.953048, 1.161094, 10.266505], [5.230906, 2.766705, 9.56131], [5.198538, 8.207321, 8.806617], [6.963211, 1.990702, 8.03512], [5.218688, 3.556104, 7.267569], [5.22098, 1.222064, 6.496056], [6.963727, 2.768727, 5.765907], [6.964485, 0.470668, 4.966994], [6.92418, 5.849839, 14.030877], [1.664476, 7.42472, 14.696631], [6.944111, 8.930433, 15.589503], [6.954974, 6.626233, 16.308622], [1.759455, 8.17965, 17.012444], [5.203424, 5.881911, 17.812838], [6.976304, 5.940271, 0.895948], [1.767099, 7.495882, 1.429868], [1.752752, 5.109334, 2.504548], [6.966056, 5.90103, 4.128663], [6.964555, 3.576559, 3.577753], [5.230373, 4.237344, 12.927197], [6.932079, 5.864352, 11.836128], [1.675394, 7.445897, 11.146932], [1.738646, 5.071456, 10.391729], [6.967662, 6.634694, 9.564555], [6.967115, 4.320555, 8.797836], [1.751345, 5.875114, 8.072621], [6.9639, 7.443464, 7.27641], [6.964129, 5.113016, 6.498468], [1.745184, 6.652388, 5.777159], [1.74704, 4.360959, 4.959218], [3.022319, 7.48285, 12.930199]]}, "relaxed_by_dft_angstrom": {"symbols": ["Ni", "Ni", "Ni", "Ni", "Ni", "Ni", "Ni", "Ni", "Ni", "Ni", "Ni", "Ni", "Ni", "Ni", "Ni", "Ni", "Ni", "Ni", "Ni", "Ni", "Ni", "Ni", "Ni", "Ni", "Ni", "Ni", "Ni", "Ni", "Ni", "Ni", "Ni", "Ni", "Ni", "Ni", "Ni", "Ni", "Ni", "Ni", "Ni", "Ni", "Ni", "Ni", "Ni", "Ni", "Ni", "Ni", "Ni", "Ni", "Ni", "Ni", "Ni", "Ni", "Ni", "Ni", "Ni", "Ni", "Ni", "Ni", "Ni", "Ni", "Ni", "Ni", "Ni", "Ni", "Ni", "Ni", "Ni", "Ni", "Ni", "Ni", "Ni", "Ni", "Ni", "Ni", "Ni", "Ni", "Ni", "Ni", "Ni", "Ni", "Ni", "Ni", "Ni", "Ni", "Ni", "Ni", "Ni", "Ni", "Cl"], "cell": [[6.9568, 0.0, 0.0], [0.0, 7.777939, 0.0], [-0.028987, 1.490772, 17.769768]], "positions": [[1.52679, 2.027141, 14.090648], [3.477982, 3.461559, 14.643293], [1.727836, 5.054067, 15.465733], [1.720792, 2.757556, 16.322854], [3.467133, 4.293572, 16.975237], [6.948097, 1.999015, 17.84488], [1.761856, 2.046984, 0.915282], [3.494584, 3.598946, 1.414697], [3.494977, 1.213415, 2.509881], [1.748187, 2.013939, 4.122802], [1.746557, 7.460614, 3.587595], [6.888894, 8.175947, 12.935107], [1.501403, 2.03943, 11.791058], [3.483844, 3.476934, 11.196847], [3.485972, 1.226198, 10.397361], [1.732507, 2.773791, 9.559603], [1.766814, 8.214042, 8.808386], [3.482404, 1.994059, 8.061206], [1.752836, 3.557441, 7.264325], [1.748569, 1.224106, 6.491212], [3.487046, 2.766814, 5.76739], [3.487133, 0.471687, 4.959671], [3.531148, 5.700439, 14.089162], [5.261062, 7.410808, 14.704858], [3.475792, 8.991061, 15.468593], [3.475279, 6.647384, 16.284706], [5.180387, 8.180585, 17.011149], [1.734998, 5.881305, 17.801673], [3.496065, 5.928079, 0.905602], [5.231278, 7.492906, 1.426634], [5.230976, 5.104962, 2.5047], [3.488219, 5.900557, 4.127969], [3.487996, 3.575864, 3.577032], [1.70303, 4.270008, 12.929481], [3.547629, 5.707799, 11.781542], [5.270454, 7.430761, 11.132634], [5.231297, 5.0702, 10.35056], [3.487666, 6.669112, 9.588596], [3.479837, 4.32357, 8.843607], [5.215458, 5.876408, 8.062413], [3.483915, 7.439725, 7.267414], [3.483334, 5.109632, 6.500539], [5.2247, 6.653794, 5.774991], [5.226489, 4.362208, 4.958473], [5.403384, 1.982167, 14.087253], [6.937399, 3.601536, 14.678961], [5.224393, 5.055434, 15.507576], [5.220626, 2.75709, 16.317031], [6.956264, 4.292683, 17.014262], [3.468575, 2.003736, 17.820147], [5.234388, 2.04783, 0.909348], [6.977651, 3.614154, 1.417432], [6.969993, 1.215025, 2.512163], [5.22825, 2.013599, 4.124078], [5.22828, 7.461516, 3.585896], [3.475265, 9.571494, 12.910254], [5.43554, 1.995766, 11.791262], [6.944893, 3.627318, 11.147306], [6.95192, 1.163903, 10.279838], [5.231209, 2.772276, 9.563139], [5.19834, 8.213696, 8.806376], [6.963253, 1.992252, 8.0371], [5.219037, 3.557245, 7.268195], [5.222336, 1.223516, 6.494414], [6.963673, 2.769514, 5.764857], [6.965091, 0.471118, 4.964419], [6.923057, 5.85332, 14.036098], [1.653553, 7.427117, 14.702703], [6.942345, 8.932474, 15.579313], [6.953398, 6.630214, 16.312981], [1.760489, 8.181543, 17.010927], [5.202583, 5.882419, 17.814909], [6.976996, 5.936701, 0.89693], [1.763855, 7.492926, 1.429562], [1.753374, 5.105055, 2.504586], [6.965977, 5.901445, 4.126887], [6.964944, 3.576261, 3.576664], [5.252716, 4.260675, 12.928533], [6.929369, 5.86718, 11.832643], [1.664584, 7.445893, 11.139413], [1.742513, 5.069689, 10.396239], [6.966175, 6.639764, 9.562616], [6.968494, 4.325084, 8.799033], [1.750893, 5.877339, 8.074786], [6.964018, 7.445616, 7.275399], [6.963637, 5.11386, 6.49916], [1.746496, 6.652971, 5.776855], [1.746778, 4.362171, 4.957103], [2.983693, 7.45041, 12.928195]]}}, {"cell": "clean Σ9(221) tilt boundary", "dft_version": "0.2.0", "k_mesh": [5, 5, 2], "energy_eV": -561138.5082560682, "stress_GPa": [[1.4584, -0.0, 0.0], [-0.0, -0.1694, -0.0], [0.0, -0.0, -0.5328]], "total_site_moment_bohr_magnetons": 76.3, "start_made_by": "relaxation in the learned potential PET-OMat", "start_angstrom": {"symbols": ["Ni", "Ni", "Ni", "Ni", "Ni", "Ni", "Ni", "Ni", "Ni", "Ni", "Ni", "Ni", "Ni", "Ni", "Ni", "Ni", "Ni", "Ni", "Ni", "Ni", "Ni", "Ni", "Ni", "Ni", "Ni", "Ni", "Ni", "Ni", "Ni", "Ni", "Ni", "Ni", "Ni", "Ni", "Ni", "Ni", "Ni", "Ni", "Ni", "Ni", "Ni", "Ni", "Ni", "Ni", "Ni", "Ni", "Ni", "Ni", "Ni", "Ni", "Ni", "Ni", "Ni", "Ni", "Ni", "Ni", "Ni", "Ni", "Ni", "Ni", "Ni", "Ni", "Ni", "Ni", "Ni", "Ni", "Ni", "Ni", "Ni", "Ni", "Ni", "Ni", "Ni", "Ni", "Ni", "Ni", "Ni", "Ni", "Ni", "Ni", "Ni", "Ni", "Ni", "Ni", "Ni", "Ni", "Ni", "Ni", "Ni", "Ni", "Ni", "Ni", "Ni", "Ni", "Ni", "Ni"], "cell": [[7.378801, -0.0, -0.0], [0.0, 7.378801, -0.0], [0.0, 0.0, 19.057389]], "positions": [[3.07473, 4.954453, 14.376013], [4.304531, 1.265053, 15.427289], [3.07473, 3.251976, 15.909833], [4.304531, 5.379614, 16.408877], [3.07473, 7.372618, 17.054974], [4.304531, 2.057032, 17.678856], [3.07473, 4.133414, 18.191449], [4.304531, 6.157367, 18.790021], [0.61513, 0.814702, 0.331964], [1.84493, 2.904012, 0.885254], [0.61513, 4.940148, 1.484586], [1.84493, 6.964101, 2.083158], [0.61513, 1.661682, 2.595752], [1.84493, 3.724896, 3.219634], [0.61513, 5.717901, 3.86573], [1.84493, 0.466738, 4.364774], [1.84493, 6.941376, 13.893469], [3.07473, 1.690213, 13.394425], [1.84493, 3.683218, 12.748328], [3.07473, 5.746432, 12.124446], [1.84493, 0.444014, 11.611853], [3.07473, 2.467966, 11.013281], [1.84493, 4.504102, 10.413949], [3.07473, 6.593412, 9.860659], [1.84493, 1.250748, 9.261327], [3.07473, 3.2747, 8.662755], [1.84493, 5.351082, 8.150161], [3.07473, 0.035496, 7.526279], [1.84493, 2.0285, 6.880183], [3.07473, 4.156139, 6.381139], [1.84493, 6.143061, 5.898594], [3.07473, 2.453661, 4.847318], [5.534331, 4.954453, 14.376013], [6.764131, 1.265053, 15.427289], [5.534331, 3.251976, 15.909833], [6.764131, 5.379614, 16.408877], [5.534331, 7.372618, 17.054974], [6.764131, 2.057032, 17.678856], [5.534331, 4.133414, 18.191449], [6.764131, 6.157367, 18.790021], [3.07473, 0.814702, 0.331964], [4.304531, 2.904012, 0.885254], [3.07473, 4.940148, 1.484586], [4.304531, 6.964101, 2.083158], [3.07473, 1.661682, 2.595752], [4.304531, 3.724896, 3.219634], [3.07473, 5.717901, 3.86573], [4.304531, 0.466738, 4.364774], [4.304531, 6.941376, 13.893469], [5.534331, 1.690213, 13.394425], [4.304531, 3.683218, 12.748328], [5.534331, 5.746432, 12.124446], [4.304531, 0.444014, 11.611853], [5.534331, 2.467966, 11.013281], [4.304531, 4.504102, 10.413949], [5.534331, 6.593412, 9.860659], [4.304531, 1.250748, 9.261327], [5.534331, 3.2747, 8.662755], [4.304531, 5.351082, 8.150161], [5.534331, 0.035496, 7.526279], [4.304531, 2.0285, 6.880183], [5.534331, 4.156139, 6.381139], [4.304531, 6.143061, 5.898594], [5.534331, 2.453661, 4.847318], [0.61513, 4.954453, 14.376013], [1.84493, 1.265053, 15.427289], [0.61513, 3.251976, 15.909833], [1.84493, 5.379614, 16.408877], [0.61513, 7.372618, 17.054974], [1.84493, 2.057032, 17.678856], [0.61513, 4.133414, 18.191449], [1.84493, 6.157367, 18.790021], [5.534331, 0.814702, 0.331964], [6.764131, 2.904012, 0.885254], [5.534331, 4.940148, 1.484586], [6.764131, 6.964101, 2.083158], [5.534331, 1.661682, 2.595752], [6.764131, 3.724896, 3.219634], [5.534331, 5.717901, 3.86573], [6.764131, 0.466738, 4.364774], [6.764131, 6.941376, 13.893469], [0.61513, 1.690213, 13.394425], [6.764131, 3.683218, 12.748328], [0.61513, 5.746432, 12.124446], [6.764131, 0.444014, 11.611853], [0.61513, 2.467966, 11.013281], [6.764131, 4.504102, 10.413949], [0.61513, 6.593412, 9.860659], [6.764131, 1.250748, 9.261327], [0.61513, 3.2747, 8.662755], [6.764131, 5.351082, 8.150161], [0.61513, 0.035496, 7.526279], [6.764131, 2.0285, 6.880183], [0.61513, 4.156139, 6.381139], [6.764131, 6.143061, 5.898594], [0.61513, 2.453661, 4.847318]]}, "relaxed_by_dft_angstrom": {"symbols": ["Ni", "Ni", "Ni", "Ni", "Ni", "Ni", "Ni", "Ni", "Ni", "Ni", "Ni", "Ni", "Ni", "Ni", "Ni", "Ni", "Ni", "Ni", "Ni", "Ni", "Ni", "Ni", "Ni", "Ni", "Ni", "Ni", "Ni", "Ni", "Ni", "Ni", "Ni", "Ni", "Ni", "Ni", "Ni", "Ni", "Ni", "Ni", "Ni", "Ni", "Ni", "Ni", "Ni", "Ni", "Ni", "Ni", "Ni", "Ni", "Ni", "Ni", "Ni", "Ni", "Ni", "Ni", "Ni", "Ni", "Ni", "Ni", "Ni", "Ni", "Ni", "Ni", "Ni", "Ni", "Ni", "Ni", "Ni", "Ni", "Ni", "Ni", "Ni", "Ni", "Ni", "Ni", "Ni", "Ni", "Ni", "Ni", "Ni", "Ni", "Ni", "Ni", "Ni", "Ni", "Ni", "Ni", "Ni", "Ni", "Ni", "Ni", "Ni", "Ni", "Ni", "Ni", "Ni", "Ni"], "cell": [[7.378801, 0.0, 0.0], [0.0, 7.378801, 0.0], [0.0, 0.0, 19.057389]], "positions": [[3.07473, 4.957067, 14.374823], [4.304531, 1.267666, 15.428479], [3.07473, 3.258985, 15.918489], [4.304531, 5.375549, 16.419784], [3.07473, 7.376169, 17.06123], [4.304531, 2.056796, 17.678115], [3.07473, 4.130511, 18.196071], [4.304531, 6.160526, 18.795124], [0.61513, 0.817953, 0.330651], [1.84493, 2.90076, 0.886568], [0.61513, 4.936989, 1.479484], [1.84493, 6.967003, 2.078536], [0.61513, 1.661918, 2.596492], [1.84493, 3.721346, 3.213377], [0.61513, 5.721965, 3.854824], [1.84493, 0.459728, 4.356119], [1.84493, 6.948386, 13.884813], [3.07473, 1.686149, 13.383518], [1.84493, 3.686769, 12.742072], [3.07473, 5.746197, 12.125187], [1.84493, 0.441111, 11.607231], [3.07473, 2.471125, 11.008178], [1.84493, 4.507354, 10.415262], [3.07473, 6.590161, 9.859345], [1.84493, 1.247589, 9.266429], [3.07473, 3.277603, 8.667377], [1.84493, 5.351318, 8.149421], [3.07473, 0.031945, 7.532536], [1.84493, 2.032565, 6.891089], [3.07473, 4.149129, 6.389794], [1.84493, 6.140448, 5.899784], [3.07473, 2.451047, 4.846129], [5.534331, 4.957067, 14.374823], [6.764131, 1.267666, 15.428479], [5.534331, 3.258985, 15.918489], [6.764131, 5.375549, 16.419784], [5.534331, 7.376169, 17.06123], [6.764131, 2.056796, 17.678115], [5.534331, 4.130511, 18.196071], [6.764131, 6.160526, 18.795124], [3.07473, 0.817953, 0.330651], [4.304531, 2.90076, 0.886568], [3.07473, 4.936989, 1.479484], [4.304531, 6.967003, 2.078536], [3.07473, 1.661918, 2.596492], [4.304531, 3.721346, 3.213377], [3.07473, 5.721965, 3.854824], [4.304531, 0.459728, 4.356119], [4.304531, 6.948386, 13.884813], [5.534331, 1.686149, 13.383518], [4.304531, 3.686769, 12.742072], [5.534331, 5.746197, 12.125187], [4.304531, 0.441111, 11.607231], [5.534331, 2.471125, 11.008178], [4.304531, 4.507354, 10.415262], [5.534331, 6.590161, 9.859345], [4.304531, 1.247589, 9.266429], [5.534331, 3.277603, 8.667377], [4.304531, 5.351318, 8.149421], [5.534331, 0.031945, 7.532536], [4.304531, 2.032565, 6.891089], [5.534331, 4.149129, 6.389794], [4.304531, 6.140448, 5.899784], [5.534331, 2.451047, 4.846129], [0.61513, 4.957067, 14.374823], [1.84493, 1.267666, 15.428479], [0.61513, 3.258985, 15.918489], [1.84493, 5.375549, 16.419784], [0.61513, 7.376169, 17.06123], [1.84493, 2.056796, 17.678115], [0.61513, 4.130511, 18.196071], [1.84493, 6.160526, 18.795124], [5.534331, 0.817953, 0.330651], [6.764131, 2.90076, 0.886568], [5.534331, 4.936989, 1.479484], [6.764131, 6.967003, 2.078536], [5.534331, 1.661918, 2.596492], [6.764131, 3.721346, 3.213377], [5.534331, 5.721965, 3.854824], [6.764131, 0.459728, 4.356119], [6.764131, 6.948386, 13.884813], [0.61513, 1.686149, 13.383518], [6.764131, 3.686769, 12.742072], [0.61513, 5.746197, 12.125187], [6.764131, 0.441111, 11.607231], [0.61513, 2.471125, 11.008178], [6.764131, 4.507354, 10.415262], [0.61513, 6.590161, 9.859345], [6.764131, 1.247589, 9.266429], [0.61513, 3.277603, 8.667377], [6.764131, 5.351318, 8.149421], [0.61513, 0.031945, 7.532536], [6.764131, 2.032565, 6.891089], [0.61513, 4.149129, 6.389794], [6.764131, 6.140448, 5.899784], [0.61513, 2.451047, 4.846129]]}}, {"cell": "Σ9(221) tilt boundary with one Cl", "site": "in place of one Ni, 0.4 Å from site 1, with like sites only 2.46 Å apart, 10 neighbours at 2.24–2.85 Å and the next at 3.23", "energy_from_the_grain_eV": -1.059, "dft_version": "0.2.0", "k_mesh": [5, 5, 2], "energy_eV": -556375.3421947368, "stress_GPa": [[0.2348, 0.0096, -0.0274], [0.0096, -1.1414, -0.0873], [-0.0274, -0.0873, -2.119]], "total_site_moment_bohr_magnetons": 75.05, "start_made_by": "relaxation in the learned potential PET-OMat", "start_angstrom": {"symbols": ["Ni", "Ni", "Ni", "Ni", "Ni", "Ni", "Ni", "Ni", "Ni", "Ni", "Ni", "Ni", "Ni", "Ni", "Ni", "Ni", "Ni", "Ni", "Ni", "Ni", "Ni", "Ni", "Ni", "Ni", "Ni", "Ni", "Ni", "Ni", "Ni", "Ni", "Ni", "Ni", "Ni", "Ni", "Ni", "Ni", "Ni", "Ni", "Ni", "Ni", "Ni", "Ni", "Ni", "Ni", "Ni", "Ni", "Ni", "Ni", "Ni", "Ni", "Ni", "Ni", "Ni", "Ni", "Ni", "Ni", "Ni", "Ni", "Ni", "Ni", "Ni", "Ni", "Ni", "Cl", "Ni", "Ni", "Ni", "Ni", "Ni", "Ni", "Ni", "Ni", "Ni", "Ni", "Ni", "Ni", "Ni", "Ni", "Ni", "Ni", "Ni", "Ni", "Ni", "Ni", "Ni", "Ni", "Ni", "Ni", "Ni", "Ni", "Ni", "Ni", "Ni", "Ni", "Ni", "Ni"], "cell": [[7.378801, 0.0, 0.0], [0.0, 7.378801, 0.0], [0.0, 0.0, 19.057389]], "positions": [[3.076307, 4.970905, 14.380546], [4.302162, 1.276311, 15.429399], [3.072479, 3.266225, 15.909538], [4.303868, 5.384042, 16.416757], [3.071981, 7.381402, 17.056689], [4.300662, 2.06482, 17.668855], [3.073, 4.136197, 18.182508], [4.301877, 6.164285, 18.783013], [0.613165, 0.822374, 0.316936], [1.842616, 2.90832, 0.866092], [0.612574, 4.940892, 1.459251], [1.841585, 6.968177, 2.070292], [0.614974, 1.675972, 2.574623], [1.840181, 3.735284, 3.186944], [0.613486, 5.70961, 3.858112], [1.842503, 0.452044, 4.32581], [1.847744, 6.95784, 13.893083], [3.075834, 1.693643, 13.390781], [1.848037, 3.695673, 12.758057], [3.078692, 5.756933, 12.13861], [1.848127, 0.446865, 11.617297], [3.077141, 2.47973, 11.026244], [1.850094, 4.518619, 10.438404], [3.081546, 6.593277, 9.872486], [1.848661, 1.25211, 9.286323], [3.075873, 3.291566, 8.694416], [1.850952, 5.362768, 8.169957], [3.078079, 0.029932, 7.551801], [1.848855, 2.04345, 6.927178], [3.068501, 4.168094, 6.404205], [1.847422, 6.165867, 5.906837], [3.003268, 2.474796, 4.840016], [5.535706, 4.968689, 14.380392], [6.762893, 1.275907, 15.428823], [5.53203, 3.264846, 15.909493], [6.763377, 5.383476, 16.415284], [5.532627, 7.383905, 17.055979], [6.763034, 2.064378, 17.666661], [5.531683, 4.13555, 18.18249], [6.761293, 6.162932, 18.7789], [3.071434, 0.822737, 0.320532], [4.300217, 2.908658, 0.870167], [3.071378, 4.942195, 1.463802], [4.299476, 6.966635, 2.060718], [3.070836, 1.677135, 2.580864], [4.288315, 3.730263, 3.179268], [3.074867, 5.715809, 3.860331], [4.265122, 0.44384, 4.312563], [4.307658, 6.95679, 13.896139], [5.535352, 1.69465, 13.393303], [4.306231, 3.695285, 12.757237], [5.537235, 5.754491, 12.139535], [4.307326, 0.448077, 11.621567], [5.537177, 2.480092, 11.03099], [4.306915, 4.51638, 10.434319], [5.53819, 6.590724, 9.881713], [4.307544, 1.252525, 9.295153], [5.535645, 3.292484, 8.703298], [4.312446, 5.351291, 8.156574], [5.53847, 0.021528, 7.576366], [4.267241, 2.048185, 6.957193], [5.537007, 4.152629, 6.374834], [4.313628, 6.155953, 5.905025], [5.602359, 2.214712, 5.09566], [0.618005, 4.970747, 14.380432], [1.843893, 1.275579, 15.429322], [0.613548, 3.265353, 15.907692], [1.844563, 5.383968, 16.418078], [0.615368, 7.380921, 17.05535], [1.842916, 2.063124, 17.668387], [0.613156, 4.13559, 18.179997], [1.842822, 6.161139, 18.794184], [5.531312, 0.819403, 0.308743], [6.762258, 2.907764, 0.865179], [5.528949, 4.940332, 1.46226], [6.763258, 6.961396, 2.048422], [5.530792, 1.665711, 2.544799], [6.768532, 3.734543, 3.163887], [5.531032, 5.718261, 3.843862], [6.796623, 0.413599, 4.287303], [6.766485, 6.955652, 13.897404], [0.616789, 1.693599, 13.39206], [6.767391, 3.695038, 12.758685], [0.617826, 5.755952, 12.138931], [6.767589, 0.447161, 11.624417], [0.620015, 2.479845, 11.02977], [6.768192, 4.51589, 10.436532], [0.616772, 6.591732, 9.874151], [6.769041, 1.251125, 9.303931], [0.625831, 3.294453, 8.704442], [6.765271, 5.35032, 8.159193], [0.620046, 0.027677, 7.554803], [6.808647, 2.054888, 6.997253], [0.636534, 4.16878, 6.413364], [6.76318, 6.152673, 5.906301], [0.651369, 2.470524, 4.842342]]}, "relaxed_by_dft_angstrom": {"symbols": ["Ni", "Ni", "Ni", "Ni", "Ni", "Ni", "Ni", "Ni", "Ni", "Ni", "Ni", "Ni", "Ni", "Ni", "Ni", "Ni", "Ni", "Ni", "Ni", "Ni", "Ni", "Ni", "Ni", "Ni", "Ni", "Ni", "Ni", "Ni", "Ni", "Ni", "Ni", "Ni", "Ni", "Ni", "Ni", "Ni", "Ni", "Ni", "Ni", "Ni", "Ni", "Ni", "Ni", "Ni", "Ni", "Ni", "Ni", "Ni", "Ni", "Ni", "Ni", "Ni", "Ni", "Ni", "Ni", "Ni", "Ni", "Ni", "Ni", "Ni", "Ni", "Ni", "Ni", "Cl", "Ni", "Ni", "Ni", "Ni", "Ni", "Ni", "Ni", "Ni", "Ni", "Ni", "Ni", "Ni", "Ni", "Ni", "Ni", "Ni", "Ni", "Ni", "Ni", "Ni", "Ni", "Ni", "Ni", "Ni", "Ni", "Ni", "Ni", "Ni", "Ni", "Ni", "Ni", "Ni"], "cell": [[7.378801, 0.0, 0.0], [0.0, 7.378801, 0.0], [0.0, 0.0, 19.057389]], "positions": [[3.076354, 4.973762, 14.379888], [4.302742, 1.278695, 15.426812], [3.072282, 3.266439, 15.905091], [4.303197, 5.383678, 16.413881], [3.071214, 7.382424, 17.051403], [4.301203, 2.064665, 17.665589], [3.072452, 4.135079, 18.17577], [4.301764, 6.163137, 18.773802], [0.613813, 0.821278, 0.311787], [1.841935, 2.906853, 0.85943], [0.612838, 4.943829, 1.453232], [1.841741, 6.969328, 2.067997], [0.613661, 1.676534, 2.569738], [1.842042, 3.734201, 3.175814], [0.614946, 5.704108, 3.855667], [1.841974, 0.449678, 4.322546], [1.847856, 6.959866, 13.895441], [3.076387, 1.696596, 13.392479], [1.847875, 3.69856, 12.758948], [3.078995, 5.761098, 12.141229], [1.848248, 0.451178, 11.621349], [3.076294, 2.482342, 11.029854], [1.850426, 4.523276, 10.441771], [3.081676, 6.596701, 9.875484], [1.849384, 1.252829, 9.286855], [3.074088, 3.296501, 8.70224], [1.850299, 5.370338, 8.171422], [3.081256, 0.032314, 7.548561], [1.849977, 2.046027, 6.927492], [3.065712, 4.16877, 6.409683], [1.848506, 6.164455, 5.905069], [2.999655, 2.475174, 4.836577], [5.535903, 4.971635, 14.381584], [6.76314, 1.27875, 15.426377], [5.532065, 3.265595, 15.906318], [6.763768, 5.383262, 16.412737], [5.53239, 7.385486, 17.050284], [6.762567, 2.064348, 17.664408], [5.531568, 4.134447, 18.17745], [6.761278, 6.161624, 18.770542], [3.070547, 0.82134, 0.313884], [4.299476, 2.906051, 0.866383], [3.071042, 4.945045, 1.454892], [4.300942, 6.963385, 2.049321], [3.070319, 1.677109, 2.574077], [4.283678, 3.733877, 3.162593], [3.075006, 5.710519, 3.856879], [4.25661, 0.421485, 4.297393], [4.307957, 6.958493, 13.897532], [5.535756, 1.696506, 13.394857], [4.30555, 3.697341, 12.760838], [5.537497, 5.756513, 12.142726], [4.306806, 0.450997, 11.625217], [5.537641, 2.481485, 11.038888], [4.307225, 4.519477, 10.441075], [5.538678, 6.595299, 9.888914], [4.307698, 1.253568, 9.300839], [5.53736, 3.294136, 8.719956], [4.310748, 5.355842, 8.164908], [5.539402, 0.018279, 7.585027], [4.264742, 2.068802, 6.987958], [5.537213, 4.160707, 6.415043], [4.314979, 6.142789, 5.905839], [5.57696, 2.135735, 5.139983], [0.618024, 4.973454, 14.379777], [1.844085, 1.277573, 15.427882], [0.6138, 3.26597, 15.904668], [1.844324, 5.385417, 16.41283], [0.615299, 7.382022, 17.05023], [1.84277, 2.062949, 17.665122], [0.613132, 4.134633, 18.17454], [1.842332, 6.160899, 18.790402], [5.531473, 0.816506, 0.303588], [6.762468, 2.905784, 0.863187], [5.529703, 4.935618, 1.454246], [6.762757, 6.95905, 2.039841], [5.5305, 1.663392, 2.539241], [6.774516, 3.736031, 3.154578], [5.531627, 5.711786, 3.837798], [6.806864, 0.399755, 4.278], [6.766528, 6.957578, 13.898805], [0.616966, 1.696375, 13.393101], [6.767992, 3.697367, 12.761514], [0.617826, 5.760415, 12.141201], [6.768715, 0.450207, 11.627533], [0.621231, 2.482599, 11.031697], [6.768926, 4.519319, 10.442095], [0.617872, 6.595779, 9.87634], [6.770252, 1.252411, 9.30686], [0.628333, 3.298786, 8.708871], [6.768291, 5.356173, 8.166884], [0.618298, 0.031681, 7.55011], [6.812252, 2.073513, 7.012437], [0.636694, 4.168762, 6.414879], [6.763258, 6.13983, 5.90548], [0.660551, 2.472239, 4.836349]]}}, {"cell": "Σ9(221) tilt boundary with one Cl", "site": "in place of one Ni, 0.4 Å from site 2, with like sites only 2.46 Å apart, 4 neighbours at 2.21–2.38 Å and the next at 2.59", "energy_from_the_grain_eV": -1.041, "dft_version": "0.2.0", "k_mesh": [5, 5, 2], "energy_eV": -556375.3355385186, "stress_GPa": [[0.4927, -0.0213, -0.043], [-0.0213, -1.3017, -0.4669], [-0.043, -0.4669, -1.7773]], "total_site_moment_bohr_magnetons": 75.16, "start_made_by": "relaxation in the learned potential PET-OMat", "start_angstrom": {"symbols": ["Ni", "Ni", "Ni", "Ni", "Ni", "Ni", "Ni", "Ni", "Ni", "Ni", "Ni", "Ni", "Ni", "Ni", "Ni", "Ni", "Ni", "Ni", "Ni", "Ni", "Ni", "Ni", "Ni", "Ni", "Ni", "Ni", "Ni", "Ni", "Ni", "Ni", "Ni", "Ni", "Ni", "Ni", "Ni", "Ni", "Ni", "Ni", "Ni", "Ni", "Ni", "Ni", "Ni", "Ni", "Ni", "Ni", "Ni", "Ni", "Ni", "Ni", "Ni", "Ni", "Ni", "Ni", "Ni", "Ni", "Ni", "Ni", "Ni", "Ni", "Ni", "Ni", "Ni", "Ni", "Ni", "Ni", "Cl", "Ni", "Ni", "Ni", "Ni", "Ni", "Ni", "Ni", "Ni", "Ni", "Ni", "Ni", "Ni", "Ni", "Ni", "Ni", "Ni", "Ni", "Ni", "Ni", "Ni", "Ni", "Ni", "Ni", "Ni", "Ni", "Ni", "Ni", "Ni", "Ni"], "cell": [[7.378801, 0.0, 0.0], [0.0, 7.378801, 0.0], [0.0, 0.0, 19.057389]], "positions": [[3.080402, 4.926983, 14.36817], [4.290004, 1.287186, 15.4304], [3.139842, 3.306594, 15.975223], [4.308427, 5.440765, 16.415342], [3.08519, 7.440064, 17.098616], [4.316467, 2.098474, 17.712323], [3.076322, 4.191103, 18.206003], [4.309374, 6.20313, 18.820383], [0.627122, 0.865404, 0.370588], [1.850519, 2.955442, 0.909397], [0.622413, 4.985386, 1.498084], [1.85332, 7.012116, 2.103699], [0.623025, 1.700928, 2.620802], [1.851974, 3.759519, 3.233081], [0.620361, 5.759916, 3.85169], [1.852091, 0.483738, 4.391843], [1.837888, 6.905835, 13.920176], [3.068622, 1.640609, 13.363457], [1.847825, 3.645393, 12.717334], [3.073854, 5.715039, 12.129218], [1.849665, 0.393038, 11.595801], [3.073556, 2.43382, 10.996749], [1.845148, 4.477853, 10.410264], [3.074742, 6.560297, 9.856851], [1.845199, 1.215436, 9.25592], [3.074546, 3.248657, 8.664608], [1.845378, 5.330347, 8.15297], [3.07626, 0.007378, 7.526969], [1.847161, 2.006708, 6.883225], [3.074071, 4.137669, 6.407459], [1.845557, 6.119694, 5.89815], [3.081456, 2.475661, 4.851759], [5.511076, 4.938443, 14.35683], [6.722804, 1.16659, 15.416755], [5.517117, 3.29068, 15.949499], [6.740288, 5.541206, 16.398324], [5.513757, 7.438377, 17.119564], [6.766145, 2.084963, 17.741023], [5.55012, 4.192072, 18.203955], [6.769238, 6.214096, 18.819554], [3.088343, 0.860785, 0.368179], [4.313697, 2.951417, 0.905317], [3.081674, 4.981297, 1.49799], [4.31211, 7.013171, 2.096078], [3.082282, 1.701892, 2.618955], [4.311254, 3.759397, 3.229617], [3.080616, 5.760006, 3.855292], [4.311763, 0.482254, 4.388019], [4.302498, 6.939695, 13.895285], [5.528691, 1.636193, 13.354239], [4.300988, 3.64387, 12.738626], [5.526836, 5.712801, 12.112675], [4.301742, 0.402372, 11.594653], [5.531846, 2.435762, 10.993672], [4.301547, 4.475323, 10.412936], [5.531264, 6.56032, 9.848989], [4.304034, 1.218167, 9.257221], [5.534139, 3.250333, 8.664481], [4.30339, 5.328542, 8.151091], [5.534403, 0.008128, 7.523859], [4.306577, 2.008538, 6.884111], [5.53458, 4.137998, 6.407744], [4.305449, 6.119512, 5.897496], [5.539407, 2.476616, 4.851834], [0.618671, 4.877662, 14.410765], [1.852614, 1.293067, 15.435295], [0.440445, 3.110985, 15.704376], [1.878356, 5.506913, 16.408458], [0.6296, 7.442512, 17.122936], [1.881517, 2.095827, 17.7415], [0.62663, 4.210679, 18.206964], [1.856348, 6.211868, 18.820894], [5.542733, 0.864, 0.369965], [6.775375, 2.955027, 0.906997], [5.542495, 4.982172, 1.495263], [6.771832, 7.012062, 2.104101], [5.542687, 1.701622, 2.620111], [6.770446, 3.759039, 3.230604], [5.538535, 5.76007, 3.853564], [6.771016, 0.484248, 4.392383], [6.766727, 6.880596, 13.859201], [0.609819, 1.585591, 13.298075], [6.754032, 3.651803, 12.706764], [0.620742, 5.704135, 12.134341], [6.755585, 0.394377, 11.580798], [0.613797, 2.434383, 10.986061], [6.764822, 4.480263, 10.406267], [0.615364, 6.55766, 9.858399], [6.763077, 1.216762, 9.251973], [0.61575, 3.249379, 8.663423], [6.763993, 5.330847, 8.150704], [0.616126, 0.006768, 7.527523], [6.766373, 2.007724, 6.882273], [0.615475, 4.138275, 6.408163], [6.765668, 6.119217, 5.896834], [0.621129, 2.47706, 4.852418]]}, "relaxed_by_dft_angstrom": {"symbols": ["Ni", "Ni", "Ni", "Ni", "Ni", "Ni", "Ni", "Ni", "Ni", "Ni", "Ni", "Ni", "Ni", "Ni", "Ni", "Ni", "Ni", "Ni", "Ni", "Ni", "Ni", "Ni", "Ni", "Ni", "Ni", "Ni", "Ni", "Ni", "Ni", "Ni", "Ni", "Ni", "Ni", "Ni", "Ni", "Ni", "Ni", "Ni", "Ni", "Ni", "Ni", "Ni", "Ni", "Ni", "Ni", "Ni", "Ni", "Ni", "Ni", "Ni", "Ni", "Ni", "Ni", "Ni", "Ni", "Ni", "Ni", "Ni", "Ni", "Ni", "Ni", "Ni", "Ni", "Ni", "Ni", "Ni", "Cl", "Ni", "Ni", "Ni", "Ni", "Ni", "Ni", "Ni", "Ni", "Ni", "Ni", "Ni", "Ni", "Ni", "Ni", "Ni", "Ni", "Ni", "Ni", "Ni", "Ni", "Ni", "Ni", "Ni", "Ni", "Ni", "Ni", "Ni", "Ni", "Ni"], "cell": [[7.378801, 0.0, 0.0], [0.0, 7.378801, 0.0], [0.0, 0.0, 19.057389]], "positions": [[3.083873, 4.933192, 14.366798], [4.294799, 1.285662, 15.434664], [3.148887, 3.309571, 15.970601], [4.30807, 5.436837, 16.42195], [3.083671, 7.436717, 17.106701], [4.315862, 2.095549, 17.71426], [3.074126, 4.190427, 18.208696], [4.307895, 6.199271, 18.827241], [0.627119, 0.863212, 0.372723], [1.847772, 2.958051, 0.909987], [0.620466, 4.990377, 1.509503], [1.851818, 7.013138, 2.108707], [0.621362, 1.702836, 2.621091], [1.850458, 3.758879, 3.238677], [0.620157, 5.76041, 3.853979], [1.851522, 0.486512, 4.392676], [1.844114, 6.910021, 13.915833], [3.070024, 1.642441, 13.364572], [1.851505, 3.652805, 12.70682], [3.073585, 5.713688, 12.124967], [1.849368, 0.39905, 11.596481], [3.074272, 2.437168, 10.99648], [1.845524, 4.479231, 10.404034], [3.074106, 6.560263, 9.854909], [1.845571, 1.216807, 9.256035], [3.0746, 3.248943, 8.662587], [1.845163, 5.330049, 8.150389], [3.076304, 0.00809, 7.528211], [1.846831, 2.007012, 6.88377], [3.074891, 4.139137, 6.403683], [1.845991, 6.122859, 5.899132], [3.080591, 2.474344, 4.854181], [5.511144, 4.942619, 14.356935], [6.70864, 1.152798, 15.432623], [5.514186, 3.294407, 15.948549], [6.74264, 5.542486, 16.398847], [5.511264, 7.431179, 17.123801], [6.763629, 2.086252, 17.748665], [5.55293, 4.191091, 18.207266], [6.767752, 6.209482, 18.822938], [3.08592, 0.860075, 0.371652], [4.312198, 2.955083, 0.906721], [3.079921, 4.980901, 1.505312], [4.311191, 7.013789, 2.098901], [3.08083, 1.703561, 2.619398], [4.309885, 3.759292, 3.233404], [3.080475, 5.759536, 3.859782], [4.310618, 0.48407, 4.389715], [4.301839, 6.941776, 13.884986], [5.527191, 1.634203, 13.352109], [4.301864, 3.644763, 12.739988], [5.527313, 5.711775, 12.112833], [4.300196, 0.404124, 11.591015], [5.531429, 2.437788, 10.994794], [4.301673, 4.475898, 10.410372], [5.531983, 6.560789, 9.848945], [4.304119, 1.218759, 9.256255], [5.534498, 3.250552, 8.662868], [4.304095, 5.327293, 8.149513], [5.534427, 0.008807, 7.525907], [4.306425, 2.008666, 6.883861], [5.535258, 4.139542, 6.403364], [4.306251, 6.122489, 5.899378], [5.538794, 2.475209, 4.853697], [0.61764, 4.896106, 14.400804], [1.863538, 1.27146, 15.450731], [0.478805, 3.047598, 15.601075], [1.877295, 5.512358, 16.406262], [0.628496, 7.432663, 17.129947], [1.877289, 2.099335, 17.748401], [0.623805, 4.213314, 18.2113], [1.855154, 6.205295, 18.825313], [5.539227, 0.862552, 0.37159], [6.774813, 2.956852, 0.907351], [5.541415, 4.982477, 1.502007], [6.770286, 7.013935, 2.108697], [5.540926, 1.703012, 2.619785], [6.769208, 3.758222, 3.235072], [5.538152, 5.759706, 3.85792], [6.768971, 0.486572, 4.391947], [6.761085, 6.8895, 13.862317], [0.609973, 1.589926, 13.2976], [6.751402, 3.657209, 12.700065], [0.61958, 5.705255, 12.129058], [6.756003, 0.398926, 11.583667], [0.613756, 2.43771, 10.988019], [6.763801, 4.481468, 10.402569], [0.615524, 6.559914, 9.858858], [6.762989, 1.217874, 9.252861], [0.615559, 3.249378, 8.662105], [6.764652, 5.330392, 8.149262], [0.61621, 0.007499, 7.529001], [6.766217, 2.008048, 6.882914], [0.616299, 4.139758, 6.403433], [6.766752, 6.12259, 5.898162], [0.619538, 2.475077, 4.854985]]}}, {"cell": "Σ9(221) tilt boundary with one Cl", "site": "in place of one Ni, 0.9 Å from site 3, with like sites only 2.46 Å apart, 5 neighbours at 2.25–2.29 Å and the next at 2.67", "energy_from_the_grain_eV": -0.864, "dft_version": "0.2.0", "k_mesh": [5, 5, 2], "energy_eV": -556375.1407204567, "stress_GPa": [[0.2284, -0.0, -0.0], [-0.0, -1.5052, -0.0201], [-0.0, -0.0201, -2.3012]], "total_site_moment_bohr_magnetons": 75.24, "start_made_by": "relaxation in the learned potential PET-OMat", "start_angstrom": {"symbols": ["Ni", "Ni", "Ni", "Ni", "Ni", "Ni", "Ni", "Ni", "Ni", "Ni", "Ni", "Ni", "Ni", "Ni", "Ni", "Ni", "Ni", "Ni", "Ni", "Ni", "Ni", "Ni", "Ni", "Ni", "Ni", "Ni", "Ni", "Ni", "Cl", "Ni", "Ni", "Ni", "Ni", "Ni", "Ni", "Ni", "Ni", "Ni", "Ni", "Ni", "Ni", "Ni", "Ni", "Ni", "Ni", "Ni", "Ni", "Ni", "Ni", "Ni", "Ni", "Ni", "Ni", "Ni", "Ni", "Ni", "Ni", "Ni", "Ni", "Ni", "Ni", "Ni", "Ni", "Ni", "Ni", "Ni", "Ni", "Ni", "Ni", "Ni", "Ni", "Ni", "Ni", "Ni", "Ni", "Ni", "Ni", "Ni", "Ni", "Ni", "Ni", "Ni", "Ni", "Ni", "Ni", "Ni", "Ni", "Ni", "Ni", "Ni", "Ni", "Ni", "Ni", "Ni", "Ni", "Ni"], "cell": [[7.378801, 0.0, 0.0], [0.0, 7.378801, 0.0], [0.0, 0.0, 19.057389]], "positions": [[3.076489, 4.967269, 14.391518], [4.306873, 1.285892, 15.436466], [3.076221, 3.271874, 15.922991], [4.30575, 5.393379, 16.423508], [3.075638, 7.391608, 17.058307], [4.306073, 2.072248, 17.677269], [3.076198, 4.146917, 18.189909], [4.30506, 6.178134, 18.788571], [0.616045, 0.832211, 0.321319], [1.845874, 2.917956, 0.87233], [0.614799, 4.953185, 1.463809], [1.845874, 6.976495, 2.058002], [0.611671, 1.684969, 2.572754], [1.845874, 3.737713, 3.184055], [0.608354, 5.721267, 3.847785], [1.845874, 0.427422, 4.256788], [1.845874, 6.955746, 13.914568], [3.076836, 1.692357, 13.403593], [1.845874, 3.690278, 12.77138], [3.075263, 5.749512, 12.157007], [1.845874, 0.43953, 11.649472], [3.077153, 2.476671, 11.042256], [1.845874, 4.504794, 10.451714], [3.075629, 6.584257, 9.901427], [1.845874, 1.25016, 9.342834], [3.072275, 3.277456, 8.704673], [1.845874, 5.320718, 8.188192], [3.101944, -0.014502, 7.614638], [1.845874, 1.393645, 6.334189], [3.095043, 4.17912, 6.44424], [1.845874, 6.087712, 5.896535], [3.121884, 2.535294, 4.824917], [5.535275, 4.970662, 14.388856], [6.763676, 1.285892, 15.436466], [5.535275, 3.273885, 15.921746], [6.7648, 5.393379, 16.423508], [5.535275, 7.391628, 17.060258], [6.764477, 2.072248, 17.677269], [5.535275, 4.148315, 18.190763], [6.76549, 6.178134, 18.788571], [3.075703, 0.832211, 0.321319], [4.30715, 2.918811, 0.874024], [3.076949, 4.953185, 1.463809], [4.30443, 6.981025, 2.06917], [3.080077, 1.684969, 2.572754], [4.312733, 3.742218, 3.188694], [3.083395, 5.721267, 3.847785], [4.320401, 0.4716, 4.327533], [4.305815, 6.956397, 13.909285], [5.535275, 1.690102, 13.397837], [4.306305, 3.691333, 12.770132], [5.535275, 5.752726, 12.146747], [4.305001, 0.444664, 11.633136], [5.535275, 2.475534, 11.036389], [4.308385, 4.51433, 10.451987], [5.535275, 6.598978, 9.884965], [4.3015, 1.2584, 9.299008], [5.535275, 3.289707, 8.706272], [4.313049, 5.348, 8.181561], [5.535275, 0.03418, 7.561952], [4.336078, 2.068041, 6.936904], [5.535275, 4.159664, 6.409582], [4.311368, 6.160719, 5.9026], [5.535275, 2.471842, 4.847265], [0.61526, 4.967269, 14.391518], [1.845874, 1.286848, 15.437342], [0.615528, 3.271874, 15.922991], [1.845874, 5.392402, 16.421035], [0.616111, 7.391608, 17.058307], [1.845874, 2.07243, 17.676426], [0.615551, 4.146917, 18.189909], [1.845874, 6.174324, 18.783639], [5.535275, 0.833306, 0.326009], [6.7634, 2.918811, 0.874024], [5.535275, 4.957463, 1.464976], [6.766119, 6.981025, 2.06917], [5.535275, 1.683193, 2.584424], [6.757817, 3.742218, 3.188694], [5.535275, 5.734822, 3.849254], [6.750148, 0.4716, 4.327533], [6.764735, 6.956397, 13.909285], [0.614912, 1.692357, 13.403593], [6.764244, 3.691333, 12.770132], [0.616486, 5.749512, 12.157007], [6.765548, 0.444664, 11.633136], [0.614596, 2.476671, 11.042256], [6.762165, 4.51433, 10.451987], [0.61612, 6.584257, 9.901427], [6.76905, 1.2584, 9.299008], [0.619474, 3.277456, 8.704673], [6.757501, 5.348, 8.181561], [0.589804, -0.014502, 7.614638], [6.734471, 2.068041, 6.936904], [0.596706, 4.17912, 6.44424], [6.759182, 6.160719, 5.9026], [0.569864, 2.535294, 4.824917]]}, "relaxed_by_dft_angstrom": {"symbols": ["Ni", "Ni", "Ni", "Ni", "Ni", "Ni", "Ni", "Ni", "Ni", "Ni", "Ni", "Ni", "Ni", "Ni", "Ni", "Ni", "Ni", "Ni", "Ni", "Ni", "Ni", "Ni", "Ni", "Ni", "Ni", "Ni", "Ni", "Ni", "Cl", "Ni", "Ni", "Ni", "Ni", "Ni", "Ni", "Ni", "Ni", "Ni", "Ni", "Ni", "Ni", "Ni", "Ni", "Ni", "Ni", "Ni", "Ni", "Ni", "Ni", "Ni", "Ni", "Ni", "Ni", "Ni", "Ni", "Ni", "Ni", "Ni", "Ni", "Ni", "Ni", "Ni", "Ni", "Ni", "Ni", "Ni", "Ni", "Ni", "Ni", "Ni", "Ni", "Ni", "Ni", "Ni", "Ni", "Ni", "Ni", "Ni", "Ni", "Ni", "Ni", "Ni", "Ni", "Ni", "Ni", "Ni", "Ni", "Ni", "Ni", "Ni", "Ni", "Ni", "Ni", "Ni", "Ni", "Ni"], "cell": [[7.378801, 0.0, 0.0], [0.0, 7.378801, 0.0], [0.0, 0.0, 19.057389]], "positions": [[3.076735, 4.967743, 14.392433], [4.307085, 1.287667, 15.437008], [3.075491, 3.271857, 15.921425], [4.306024, 5.392693, 16.423172], [3.07598, 7.392302, 17.057522], [4.305989, 2.073085, 17.67651], [3.075943, 4.145677, 18.188495], [4.304835, 6.175169, 18.786677], [0.616805, 0.82956, 0.318419], [1.845874, 2.916948, 0.872018], [0.614833, 4.949509, 1.462966], [1.845874, 6.97185, 2.05618], [0.611894, 1.68223, 2.569639], [1.845874, 3.734518, 3.18562], [0.609868, 5.723012, 3.848206], [1.845874, 0.429386, 4.251862], [1.845874, 6.956276, 13.915739], [3.077189, 1.694757, 13.405543], [1.845874, 3.692291, 12.771798], [3.076275, 5.752741, 12.159893], [1.845874, 0.441894, 11.652679], [3.077748, 2.479452, 11.044241], [1.845874, 4.507769, 10.457547], [3.076431, 6.588443, 9.904273], [1.845874, 1.253646, 9.347063], [3.06995, 3.285165, 8.70813], [1.845874, 5.320177, 8.199201], [3.106163, -0.020437, 7.617292], [1.845874, 1.348678, 6.305606], [3.091623, 4.188979, 6.439875], [1.845874, 6.089966, 5.897876], [3.131049, 2.538019, 4.827441], [5.535275, 4.973677, 14.390513], [6.763464, 1.287667, 15.437008], [5.535275, 3.274489, 15.920154], [6.764526, 5.392693, 16.423172], [5.535275, 7.392019, 17.059103], [6.76456, 2.073085, 17.67651], [5.535275, 4.147211, 18.189822], [6.765714, 6.175169, 18.786677], [3.074944, 0.82956, 0.318419], [4.3074, 2.917777, 0.87279], [3.076916, 4.949509, 1.462966], [4.304043, 6.97741, 2.063468], [3.079855, 1.68223, 2.569639], [4.311176, 3.738351, 3.192126], [3.081881, 5.723012, 3.848206], [4.325771, 0.461254, 4.314842], [4.305124, 6.958469, 13.911133], [5.535275, 1.692262, 13.399656], [4.3064, 3.694333, 12.772498], [5.535275, 5.756549, 12.148729], [4.305632, 0.447725, 11.635759], [5.535275, 2.47694, 11.040896], [4.308882, 4.518295, 10.455114], [5.535275, 6.603073, 9.882896], [4.298753, 1.263359, 9.299254], [5.535275, 3.292414, 8.715438], [4.313257, 5.347468, 8.18087], [5.535275, 0.04046, 7.556857], [4.336152, 2.083365, 6.950824], [5.535275, 4.149632, 6.410571], [4.319476, 6.153685, 5.90106], [5.535275, 2.460055, 4.848713], [0.615014, 4.967743, 14.392433], [1.845874, 1.287703, 15.437381], [0.616258, 3.271857, 15.921425], [1.845874, 5.3934, 16.418958], [0.615769, 7.392302, 17.057522], [1.845874, 2.072773, 17.67667], [0.615805, 4.145677, 18.188495], [1.845874, 6.171767, 18.778814], [5.535275, 0.831751, 0.321273], [6.763149, 2.917777, 0.87279], [5.535275, 4.953861, 1.465866], [6.766507, 6.97741, 2.063468], [5.535275, 1.680681, 2.578878], [6.759374, 3.738351, 3.192126], [5.535275, 5.731151, 3.845607], [6.744779, 0.461254, 4.314842], [6.765426, 6.958469, 13.911133], [0.61456, 1.694757, 13.405543], [6.76415, 3.694333, 12.772498], [0.615473, 5.752741, 12.159893], [6.764917, 0.447725, 11.635759], [0.614001, 2.479452, 11.044241], [6.761668, 4.518295, 10.455114], [0.615318, 6.588443, 9.904273], [6.771797, 1.263359, 9.299254], [0.621799, 3.285165, 8.70813], [6.757293, 5.347468, 8.18087], [0.585586, -0.020437, 7.617292], [6.734398, 2.083365, 6.950824], [0.600126, 4.188979, 6.439875], [6.751074, 6.153685, 5.90106], [0.5607, 2.538019, 4.827441]]}}, {"cell": "Σ9(221) tilt boundary with one Cl", "site": "interstitial, with like sites only 2.46 Å apart, 8 neighbours at 2.08–2.40 Å and the next at 3.13", "energy_from_the_grain_eV": -0.772, "dft_version": "0.2.0", "k_mesh": [5, 5, 2], "energy_eV": -562220.1999462948, "stress_GPa": [[-0.8024, -0.0, -0.0], [-0.0, -2.7319, 0.0224], [-0.0, 0.0224, -4.4126]], "total_site_moment_bohr_magnetons": 75.18, "start_made_by": "relaxation in the learned potential PET-OMat", "start_angstrom": {"symbols": ["Ni", "Ni", "Ni", "Ni", "Ni", "Ni", "Ni", "Ni", "Ni", "Ni", "Ni", "Ni", "Ni", "Ni", "Ni", "Ni", "Ni", "Ni", "Ni", "Ni", "Ni", "Ni", "Ni", "Ni", "Ni", "Ni", "Ni", "Ni", "Ni", "Ni", "Ni", "Ni", "Ni", "Ni", "Ni", "Ni", "Ni", "Ni", "Ni", "Ni", "Ni", "Ni", "Ni", "Ni", "Ni", "Ni", "Ni", "Ni", "Ni", "Ni", "Ni", "Ni", "Ni", "Ni", "Ni", "Ni", "Ni", "Ni", "Ni", "Ni", "Ni", "Ni", "Ni", "Ni", "Ni", "Ni", "Ni", "Ni", "Ni", "Ni", "Ni", "Ni", "Ni", "Ni", "Ni", "Ni", "Ni", "Ni", "Ni", "Ni", "Ni", "Ni", "Ni", "Ni", "Ni", "Ni", "Ni", "Ni", "Ni", "Ni", "Ni", "Ni", "Ni", "Ni", "Ni", "Ni", "Cl"], "cell": [[7.378801, 0.0, 0.0], [0.0, 7.378801, 0.0], [0.0, 0.0, 19.057389]], "positions": [[3.075204, 4.968869, 14.400888], [4.307768, 1.286708, 15.425737], [3.075204, 3.261226, 15.902039], [4.306469, 5.379624, 16.410736], [3.075204, 7.37908, 17.025127], [4.307178, 2.06068, 17.648938], [3.075204, 4.128827, 18.161492], [4.305426, 6.157928, 18.746467], [0.612755, 0.816605, 0.287936], [1.840939, 2.901751, 0.831765], [0.608947, 4.938092, 1.430205], [1.846509, 6.945321, 1.987487], [0.601114, 1.676865, 2.530218], [1.823055, 3.719162, 3.127644], [0.603537, 5.694434, 3.823374], [1.770869, 0.424516, 4.149643], [1.844728, 6.952935, 13.926047], [3.075204, 1.688419, 13.409762], [1.842817, 3.688838, 12.793579], [3.075204, 5.74163, 12.190529], [1.843345, 0.440665, 11.659816], [3.075204, 2.475389, 11.077179], [1.840416, 4.507316, 10.483467], [3.075204, 6.564834, 9.965576], [1.835503, 1.257996, 9.359913], [3.075204, 3.286823, 8.770428], [1.825753, 5.325509, 8.21641], [3.075204, -0.058432, 7.782695], [1.790309, 2.136404, 7.017117], [3.075204, 4.192011, 6.500507], [1.796374, 6.104027, 5.897812], [3.075204, 2.666523, 4.792216], [5.53803, 4.97769, 14.389851], [6.764605, 1.284604, 15.425271], [5.535739, 3.266881, 15.895957], [6.764605, 5.382516, 16.414207], [5.535616, 7.379424, 17.030944], [6.764605, 2.062572, 17.651305], [5.535867, 4.133874, 18.161897], [6.764605, 6.166281, 18.763032], [3.075204, 0.817118, 0.276539], [4.30947, 2.901751, 0.831765], [3.075204, 4.928163, 1.420005], [4.303899, 6.945321, 1.987487], [3.075204, 1.682278, 2.51663], [4.327353, 3.719162, 3.127644], [3.075204, 5.666955, 3.812753], [4.379539, 0.424516, 4.149643], [4.305681, 6.952935, 13.926047], [5.536875, 1.690728, 13.401297], [4.307591, 3.688838, 12.793579], [5.534901, 5.75668, 12.16291], [4.307064, 0.440665, 11.659816], [5.540032, 2.479386, 11.058334], [4.309993, 4.507316, 10.483467], [5.53497, 6.591208, 9.904117], [4.314906, 1.257996, 9.359913], [5.549937, 3.289347, 8.733048], [4.324656, 5.325509, 8.21641], [5.556007, 0.024014, 7.601468], [4.360099, 2.136404, 7.017117], [5.549806, 4.152864, 6.422221], [4.354034, 6.104027, 5.897812], [5.545531, 2.47894, 4.824453], [0.612379, 4.97769, 14.389851], [1.842641, 1.286708, 15.425737], [0.614669, 3.266881, 15.895957], [1.84394, 5.379624, 16.410736], [0.614793, 7.379424, 17.030944], [1.84323, 2.06068, 17.648938], [0.614541, 4.133874, 18.161897], [1.844983, 6.157928, 18.746467], [5.537653, 0.816605, 0.287936], [6.764605, 2.908289, 0.836145], [5.541462, 4.938092, 1.430205], [6.764605, 6.964731, 2.054037], [5.549295, 1.676865, 2.530218], [6.764605, 3.716515, 3.161984], [5.546872, 5.694434, 3.823374], [6.764605, 0.467998, 4.327575], [6.764605, 6.958819, 13.910669], [0.613534, 1.690728, 13.401297], [6.764605, 3.695036, 12.781689], [0.615508, 5.75668, 12.16291], [6.764605, 0.444269, 11.638447], [0.610377, 2.479386, 11.058334], [6.764605, 4.522155, 10.465762], [0.615439, 6.591208, 9.904117], [6.764605, 1.255876, 9.309683], [0.600472, 3.289347, 8.733048], [6.764605, 5.353676, 8.182102], [0.594402, 0.024014, 7.601468], [6.764605, 2.0315, 6.904215], [0.600602, 4.152864, 6.422221], [6.764605, 6.16002, 5.903007], [0.604877, 2.47894, 4.824453], [3.075204, 0.72378, 5.835635]]}, "relaxed_by_dft_angstrom": {"symbols": ["Ni", "Ni", "Ni", "Ni", "Ni", "Ni", "Ni", "Ni", "Ni", "Ni", "Ni", "Ni", "Ni", "Ni", "Ni", "Ni", "Ni", "Ni", "Ni", "Ni", "Ni", "Ni", "Ni", "Ni", "Ni", "Ni", "Ni", "Ni", "Ni", "Ni", "Ni", "Ni", "Ni", "Ni", "Ni", "Ni", "Ni", "Ni", "Ni", "Ni", "Ni", "Ni", "Ni", "Ni", "Ni", "Ni", "Ni", "Ni", "Ni", "Ni", "Ni", "Ni", "Ni", "Ni", "Ni", "Ni", "Ni", "Ni", "Ni", "Ni", "Ni", "Ni", "Ni", "Ni", "Ni", "Ni", "Ni", "Ni", "Ni", "Ni", "Ni", "Ni", "Ni", "Ni", "Ni", "Ni", "Ni", "Ni", "Ni", "Ni", "Ni", "Ni", "Ni", "Ni", "Ni", "Ni", "Ni", "Ni", "Ni", "Ni", "Ni", "Ni", "Ni", "Ni", "Ni", "Ni", "Cl"], "cell": [[7.378801, 0.0, 0.0], [0.0, 7.378801, 0.0], [0.0, 0.0, 19.057389]], "positions": [[3.075204, 4.96914, 14.399893], [4.306743, 1.286047, 15.425505], [3.075204, 3.260533, 15.901031], [4.306158, 5.378427, 16.409259], [3.075204, 7.37956, 17.025467], [4.307121, 2.060413, 17.650979], [3.075204, 4.129579, 18.162115], [4.307179, 6.157868, 18.745824], [0.613421, 0.815928, 0.288389], [1.839613, 2.904462, 0.833579], [0.608277, 4.937117, 1.428827], [1.845224, 6.945991, 1.988758], [0.60225, 1.675479, 2.53203], [1.825107, 3.727903, 3.136439], [0.607741, 5.703171, 3.821283], [1.77652, 0.432973, 4.159393], [1.845353, 6.952998, 13.924431], [3.075204, 1.688997, 13.408543], [1.843081, 3.68904, 12.792717], [3.075204, 5.741232, 12.187833], [1.844383, 0.441175, 11.659272], [3.075204, 2.476145, 11.07469], [1.839839, 4.507431, 10.482188], [3.075204, 6.56845, 9.96205], [1.838102, 1.25333, 9.355194], [3.075204, 3.284286, 8.767363], [1.82755, 5.323212, 8.220179], [3.075204, -0.070751, 7.76526], [1.781516, 2.139449, 7.015285], [3.075204, 4.18667, 6.485796], [1.790053, 6.09402, 5.894502], [3.075204, 2.654686, 4.782413], [5.537997, 4.976668, 14.390873], [6.764605, 1.283747, 15.425268], [5.53577, 3.264368, 15.894774], [6.764605, 5.382405, 16.412205], [5.534817, 7.37961, 17.029976], [6.764605, 2.062109, 17.65162], [5.53637, 4.134449, 18.159394], [6.764605, 6.166552, 18.760453], [3.075204, 0.815883, 0.276341], [4.310795, 2.904462, 0.833579], [3.075204, 4.929797, 1.420469], [4.305185, 6.945991, 1.988758], [3.075204, 1.684041, 2.509877], [4.325301, 3.727903, 3.136439], [3.075204, 5.68866, 3.802779], [4.373889, 0.432973, 4.159393], [4.305056, 6.952998, 13.924431], [5.536498, 1.691499, 13.402738], [4.307328, 3.68904, 12.792717], [5.533628, 5.755394, 12.16533], [4.306025, 0.441175, 11.659272], [5.540037, 2.477337, 11.058945], [4.310569, 4.507431, 10.482188], [5.535388, 6.590414, 9.908559], [4.312306, 1.25333, 9.355194], [5.545885, 3.285536, 8.736842], [4.322858, 5.323212, 8.220179], [5.564309, 0.017891, 7.605279], [4.368893, 2.139449, 7.015285], [5.550026, 4.150541, 6.429586], [4.360355, 6.09402, 5.894502], [5.552979, 2.48463, 4.818781], [0.612412, 4.976668, 14.390873], [1.843666, 1.286047, 15.425505], [0.614639, 3.264368, 15.894774], [1.844251, 5.378427, 16.409259], [0.615592, 7.37961, 17.029976], [1.843288, 2.060413, 17.650979], [0.614038, 4.134449, 18.159394], [1.843229, 6.157868, 18.745824], [5.536987, 0.815928, 0.288389], [6.764605, 2.90562, 0.835461], [5.542132, 4.937117, 1.428827], [6.764605, 6.965908, 2.04951], [5.548159, 1.675479, 2.53203], [6.764605, 3.726366, 3.15837], [5.542668, 5.703171, 3.821283], [6.764605, 0.464885, 4.329461], [6.764605, 6.957468, 13.912991], [0.61391, 1.691499, 13.402738], [6.764605, 3.694155, 12.782178], [0.61678, 5.755394, 12.16533], [6.764605, 0.444237, 11.642487], [0.610371, 2.477337, 11.058945], [6.764605, 4.52166, 10.469832], [0.615021, 6.590414, 9.908559], [6.764605, 1.253608, 9.309983], [0.604524, 3.285536, 8.736842], [6.764605, 5.350327, 8.187257], [0.5861, 0.017891, 7.605279], [6.764605, 2.03366, 6.907996], [0.600382, 4.150541, 6.429586], [6.764605, 6.153245, 5.903842], [0.597429, 2.48463, 4.818781], [3.075204, 0.738774, 5.849693]]}}, {"cell": "clean Σ5(100) twist boundary", "dft_version": "0.2.0", "k_mesh": [4, 4, 2], "energy_eV": -584519.1276178955, "stress_GPa": [[1.8382, 0.0, -0.0], [0.0, 1.8382, -0.0], [-0.0, -0.0, 0.2944]], "total_site_moment_bohr_magnetons": 81.76, "start_made_by": "relaxation in the learned potential PET-OMat", "start_angstrom": {"symbols": ["Ni", "Ni", "Ni", "Ni", "Ni", "Ni", "Ni", "Ni", "Ni", "Ni", "Ni", "Ni", "Ni", "Ni", "Ni", "Ni", "Ni", "Ni", "Ni", "Ni", "Ni", "Ni", "Ni", "Ni", "Ni", "Ni", "Ni", "Ni", "Ni", "Ni", "Ni", "Ni", "Ni", "Ni", "Ni", "Ni", "Ni", "Ni", "Ni", "Ni", "Ni", "Ni", "Ni", "Ni", "Ni", "Ni", "Ni", "Ni", "Ni", "Ni", "Ni", "Ni", "Ni", "Ni", "Ni", "Ni", "Ni", "Ni", "Ni", "Ni", "Ni", "Ni", "Ni", "Ni", "Ni", "Ni", "Ni", "Ni", "Ni", "Ni", "Ni", "Ni", "Ni", "Ni", "Ni", "Ni", "Ni", "Ni", "Ni", "Ni", "Ni", "Ni", "Ni", "Ni", "Ni", "Ni", "Ni", "Ni", "Ni", "Ni", "Ni", "Ni", "Ni", "Ni", "Ni", "Ni", "Ni", "Ni", "Ni", "Ni"], "cell": [[7.378801, -2.4596, 0.0], [2.4596, 7.378801, 0.0], [0.0, 0.0, 17.910358]], "positions": [[7.440753, 2.481685, 14.490384], [2.401467, 2.464454, 14.490384], [2.470125, 4.872627, 14.490384], [4.92111, 2.47307, 14.270208], [7.372094, 0.073512, 14.490384], [8.627154, 3.716359, 16.165516], [3.704799, 3.686226, 16.165516], [6.13742, 1.259913, 16.165516], [1.215066, 1.22978, 16.165516], [8.61051, 1.243269, 16.227133], [7.38071, -2.446131, 0.010575], [7.368825, 0.003515, 0.010575], [7.370756, 2.484954, 0.010575], [2.471463, 2.461185, 0.010575], [2.473394, 4.942624, 0.010575], [1.215066, 1.22978, 1.765991], [8.61051, 1.243269, 1.704374], [8.627154, 3.716359, 1.765991], [3.704799, 3.686226, 1.765991], [6.13742, 1.259913, 1.765991], [2.401467, 2.464454, 3.441123], [2.470125, 4.872627, 3.441123], [7.38071, -2.446131, 3.661299], [7.372094, 0.073512, 3.441123], [7.440753, 2.481685, 3.441123], [2.750388, 5.713415, 12.396301], [7.091832, -0.767276, 12.396301], [6.599965, 2.761948, 12.396301], [8.61051, 1.243269, 12.616478], [3.242254, 2.184191, 12.396301], [6.909568, 1.00253, 10.72117], [1.472448, 2.001927, 10.72117], [8.369771, 2.944212, 10.72117], [2.932652, 3.943609, 10.72117], [7.38071, -2.446131, 10.659552], [8.61051, 1.243269, 8.965753], [3.184296, 2.223574, 8.965753], [2.711005, 5.655456, 8.965753], [7.131214, -0.709317, 8.965753], [6.657924, 2.722565, 8.965753], [2.932652, 3.943609, 7.210337], [4.92111, 2.47307, 7.271954], [6.909568, 1.00253, 7.210337], [1.472448, 2.001927, 7.210337], [8.369771, 2.944212, 7.210337], [7.091832, -0.767276, 5.535205], [6.599965, 2.761948, 5.535205], [8.61051, 1.243269, 5.315029], [3.242254, 2.184191, 5.535205], [2.750388, 5.713415, 5.535205], [2.521552, 0.022085, 14.490384], [7.320667, 4.924054, 14.490384], [4.929725, -0.046574, 14.490384], [7.38071, -2.446131, 14.270208], [4.912494, 4.992713, 14.490384], [3.707953, 1.256759, 16.165516], [6.164399, -1.232974, 16.165516], [3.67782, 6.179113, 16.165516], [6.134266, 3.68938, 16.165516], [3.69131, -1.216331, 16.227133], [4.92111, 2.47307, 0.010575], [4.909225, 4.922716, 0.010575], [2.451556, 0.025354, 0.010575], [7.390664, 4.920785, 0.010575], [4.932995, 0.023423, 0.010575], [6.134266, 3.68938, 1.765991], [3.69131, -1.216331, 1.704374], [3.707953, 1.256759, 1.765991], [6.164399, -1.232974, 1.765991], [3.67782, 6.179113, 1.765991], [7.320667, 4.924054, 3.441123], [4.929725, -0.046574, 3.441123], [4.92111, 2.47307, 3.661299], [4.912494, 4.992713, 3.441123], [2.521552, 0.022085, 3.441123], [5.209988, 0.794214, 12.396301], [4.632232, 4.151925, 12.396301], [1.680764, 0.302347, 12.396301], [3.69131, -1.216331, 12.616478], [8.161455, 4.643792, 12.396301], [4.449968, 5.921731, 10.72117], [6.391649, 4.461528, 10.72117], [3.450571, 0.484611, 10.72117], [5.392252, -0.975592, 10.72117], [4.92111, 2.47307, 10.659552], [3.69131, -1.216331, 8.965753], [8.103496, 4.683174, 8.965753], [5.170605, 0.736255, 8.965753], [4.671614, 4.209884, 8.965753], [1.738723, 0.262965, 8.965753], [5.392252, -0.975592, 7.210337], [7.38071, -2.446131, 7.271954], [4.449968, 5.921731, 7.210337], [6.391649, 4.461528, 7.210337], [3.450571, 0.484611, 7.210337], [4.632232, 4.151925, 5.535205], [1.680764, 0.302347, 5.535205], [3.69131, -1.216331, 5.315029], [8.161455, 4.643792, 5.535205], [5.209988, 0.794214, 5.535205]]}, "relaxed_by_dft_angstrom": {"symbols": ["Ni", "Ni", "Ni", "Ni", "Ni", "Ni", "Ni", "Ni", "Ni", "Ni", "Ni", "Ni", "Ni", "Ni", "Ni", "Ni", "Ni", "Ni", "Ni", "Ni", "Ni", "Ni", "Ni", "Ni", "Ni", "Ni", "Ni", "Ni", "Ni", "Ni", "Ni", "Ni", "Ni", "Ni", "Ni", "Ni", "Ni", "Ni", "Ni", "Ni", "Ni", "Ni", "Ni", "Ni", "Ni", "Ni", "Ni", "Ni", "Ni", "Ni", "Ni", "Ni", "Ni", "Ni", "Ni", "Ni", "Ni", "Ni", "Ni", "Ni", "Ni", "Ni", "Ni", "Ni", "Ni", "Ni", "Ni", "Ni", "Ni", "Ni", "Ni", "Ni", "Ni", "Ni", "Ni", "Ni", "Ni", "Ni", "Ni", "Ni", "Ni", "Ni", "Ni", "Ni", "Ni", "Ni", "Ni", "Ni", "Ni", "Ni", "Ni", "Ni", "Ni", "Ni", "Ni", "Ni", "Ni", "Ni", "Ni", "Ni"], "cell": [[7.378801, -2.4596, 0.0], [2.4596, 7.378801, 0.0], [0.0, 0.0, 17.910358]], "positions": [[7.438631, 2.476388, 14.48722], [2.403589, 2.469751, 14.48722], [2.464828, 4.874749, 14.48722], [4.92111, 2.47307, 14.270593], [7.377391, 0.07139, 14.48722], [8.626785, 3.713868, 16.164908], [3.702307, 3.686595, 16.164908], [6.139912, 1.259544, 16.164908], [1.215434, 1.232271, 16.164908], [8.61051, 1.24327, 16.226609], [7.38071, -2.446131, 0.010574], [7.368129, 0.004478, 0.010574], [7.371718, 2.485651, 0.010574], [2.470501, 2.460488, 0.010574], [2.474091, 4.941661, 0.010574], [1.215434, 1.232271, 1.766598], [8.61051, 1.24327, 1.704898], [8.626785, 3.713868, 1.766598], [3.702307, 3.686595, 1.766598], [6.139912, 1.259544, 1.766598], [2.403589, 2.469751, 3.444287], [2.464828, 4.874749, 3.444287], [7.38071, -2.446131, 3.660914], [7.377391, 0.07139, 3.444287], [7.438631, 2.476388, 3.444287], [2.744877, 5.714895, 12.399466], [7.097343, -0.768756, 12.399466], [6.598485, 2.756437, 12.399466], [8.61051, 1.24327, 12.616093], [3.243735, 2.189702, 12.399466], [6.907353, 1.003731, 10.721777], [1.471248, 1.999712, 10.721777], [8.370971, 2.946427, 10.721777], [2.934866, 3.942408, 10.721777], [7.38071, -2.446131, 10.660077], [8.61051, 1.24327, 8.965753], [3.184647, 2.222439, 8.965753], [2.71214, 5.655807, 8.965753], [7.13008, -0.709668, 8.965753], [6.657572, 2.7237, 8.965753], [2.934866, 3.942408, 7.209729], [4.92111, 2.47307, 7.27143], [6.907353, 1.003731, 7.209729], [1.471248, 1.999712, 7.209729], [8.370971, 2.946427, 7.209729], [7.097343, -0.768756, 5.532041], [6.598485, 2.756437, 5.532041], [8.61051, 1.24327, 5.315414], [3.243735, 2.189702, 5.532041], [2.744877, 5.714895, 5.532041], [2.51943, 0.016788, 14.48722], [7.322789, 4.929351, 14.48722], [4.924429, -0.044452, 14.48722], [7.38071, -2.446131, 14.270593], [4.917791, 4.990591, 14.48722], [3.707585, 1.254267, 16.164908], [6.161908, -1.232606, 16.164908], [3.680312, 6.178745, 16.164908], [6.134635, 3.691872, 16.164908], [3.69131, -1.216331, 16.226609], [4.92111, 2.47307, 0.010574], [4.908528, 4.923678, 0.010574], [2.452518, 0.026051, 0.010574], [7.389702, 4.920088, 0.010574], [4.933691, 0.022461, 0.010574], [6.134635, 3.691872, 1.766598], [3.69131, -1.216331, 1.704898], [3.707585, 1.254267, 1.766598], [6.161908, -1.232606, 1.766598], [3.680312, 6.178745, 1.766598], [7.322789, 4.929351, 3.444287], [4.924429, -0.044452, 3.444287], [4.92111, 2.47307, 3.660914], [4.917791, 4.990591, 3.444287], [2.51943, 0.016788, 3.444287], [5.204477, 0.795695, 12.399466], [4.637742, 4.150444, 12.399466], [1.679284, 0.296837, 12.399466], [3.69131, -1.216331, 12.616093], [8.162935, 4.649302, 12.399466], [4.447753, 5.922931, 10.721777], [6.390448, 4.459313, 10.721777], [3.451771, 0.486826, 10.721777], [5.394467, -0.976792, 10.721777], [4.92111, 2.47307, 10.660077], [3.69131, -1.216331, 8.965753], [8.103848, 4.68204, 8.965753], [5.17174, 0.736607, 8.965753], [4.670479, 4.209532, 8.965753], [1.738372, 0.264099, 8.965753], [5.394467, -0.976792, 7.209729], [7.38071, -2.446131, 7.27143], [4.447753, 5.922931, 7.209729], [6.390448, 4.459313, 7.209729], [3.451771, 0.486826, 7.209729], [4.637742, 4.150444, 5.532041], [1.679284, 0.296837, 5.532041], [3.69131, -1.216331, 5.315414], [8.162935, 4.649302, 5.532041], [5.204477, 0.795695, 5.532041]]}}, {"cell": "Σ5(100) twist boundary with one Cl", "site": "in place of one Ni, 0.5 Å from site 1, with like sites only 2.27 Å apart, 4 neighbours at 2.16–2.29 Å and the next at 2.57", "energy_from_the_grain_eV": -1.337, "dft_version": "0.2.0", "k_mesh": [4, 4, 2], "energy_eV": -579756.2519975503, "stress_GPa": [[0.841, -0.1136, 0.2439], [-0.1136, 0.5021, -0.111], [0.2439, -0.111, -0.8711]], "total_site_moment_bohr_magnetons": 80.17, "start_made_by": "relaxation in the learned potential PET-OMat", "start_angstrom": {"symbols": ["Ni", "Ni", "Ni", "Ni", "Ni", "Ni", "Ni", "Ni", "Ni", "Ni", "Ni", "Ni", "Ni", "Ni", "Ni", "Ni", "Ni", "Ni", "Ni", "Ni", "Ni", "Ni", "Ni", "Ni", "Ni", "Ni", "Cl", "Ni", "Ni", "Ni", "Ni", "Ni", "Ni", "Ni", "Ni", "Ni", "Ni", "Ni", "Ni", "Ni", "Ni", "Ni", "Ni", "Ni", "Ni", "Ni", "Ni", "Ni", "Ni", "Ni", "Ni", "Ni", "Ni", "Ni", "Ni", "Ni", "Ni", "Ni", "Ni", "Ni", "Ni", "Ni", "Ni", "Ni", "Ni", "Ni", "Ni", "Ni", "Ni", "Ni", "Ni", "Ni", "Ni", "Ni", "Ni", "Ni", "Ni", "Ni", "Ni", "Ni", "Ni", "Ni", "Ni", "Ni", "Ni", "Ni", "Ni", "Ni", "Ni", "Ni", "Ni", "Ni", "Ni", "Ni", "Ni", "Ni", "Ni", "Ni", "Ni", "Ni"], "cell": [[7.378801, -2.4596, 0.0], [2.4596, 7.378801, 0.0], [0.0, 0.0, 17.910358]], "positions": [[7.410816, 2.560723, 14.48629], [2.393792, 2.501653, 14.496732], [2.414202, 4.886014, 14.52406], [4.914431, 2.50408, 14.280655], [7.308587, 0.177827, 14.434391], [8.572158, 3.743315, 16.203151], [3.663585, 3.719092, 16.183894], [6.100161, 1.303786, 16.175825], [1.169044, 1.274112, 16.167167], [8.553289, 1.267775, 16.226706], [7.335609, -2.405484, 0.019539], [7.323937, 0.036634, 0.017932], [7.326261, 2.51506, 0.024714], [2.421227, 2.495938, 0.020094], [2.426416, 4.966261, 0.024642], [1.172192, 1.267564, 1.778634], [8.565241, 1.268336, 1.715379], [8.587393, 3.747675, 1.768665], [3.661644, 3.71579, 1.779848], [6.09959, 1.289234, 1.772983], [2.369943, 2.496342, 3.454952], [2.417103, 4.906383, 3.436145], [7.363718, -2.42449, 3.661016], [7.325958, 0.106915, 3.465754], [7.407256, 2.507764, 3.440996], [2.839899, 5.661327, 12.413511], [7.201349, -1.10235, 12.709177], [6.638052, 2.69179, 12.365302], [8.70347, 1.318812, 12.60207], [3.274536, 2.196046, 12.405044], [6.940458, 0.993864, 10.689413], [1.536759, 2.005785, 10.680772], [8.421007, 2.913965, 10.703553], [2.994083, 3.931067, 10.707273], [7.42526, -2.510218, 10.619408], [8.654531, 1.224013, 8.95161], [3.235384, 2.207242, 8.946483], [2.758459, 5.626985, 8.945515], [7.169501, -0.732446, 8.971923], [6.699545, 2.709468, 8.948079], [2.97526, 3.928104, 7.195914], [4.955742, 2.447228, 7.263601], [6.947331, 0.983395, 7.209895], [1.512307, 1.983501, 7.207435], [8.413195, 2.930357, 7.197614], [7.14657, -0.787696, 5.539825], [6.630612, 2.737075, 5.543288], [8.63173, 1.24162, 5.316563], [3.27503, 2.170288, 5.517906], [2.795862, 5.70077, 5.520093], [2.474577, 0.047165, 14.518149], [7.250953, 4.985595, 14.513909], [4.830178, 0.021577, 14.529794], [7.353376, -2.542258, 14.385677], [4.845843, 5.031292, 14.472844], [3.659301, 1.296921, 16.194621], [6.111354, -1.185257, 16.16965], [3.641026, 6.198975, 16.204962], [6.085645, 3.729691, 16.179955], [3.633039, -1.186498, 16.251319], [4.879124, 2.508749, 0.025472], [4.864692, 4.950189, 0.031426], [2.406126, 0.062788, 0.025946], [7.344526, 4.955471, 0.022353], [4.892679, 0.056043, 0.019404], [6.095906, 3.724299, 1.780453], [3.648485, -1.188339, 1.710634], [3.666509, 1.288371, 1.76858], [6.122697, -1.200238, 1.776907], [3.639128, 6.210245, 1.769904], [7.292206, 4.958999, 3.452211], [4.873097, -0.012319, 3.434332], [4.903947, 2.493945, 3.66208], [4.870287, 5.025834, 3.461626], [2.484859, 0.046319, 3.437964], [5.209891, 0.788966, 12.410272], [4.725089, 4.122907, 12.383219], [1.753938, 0.257297, 12.360149], [3.694133, -1.213658, 12.614932], [8.158579, 4.553679, 12.439014], [4.509423, 5.891369, 10.695116], [6.44665, 4.42991, 10.710024], [3.501106, 0.475594, 10.710864], [5.425544, -0.996934, 10.712431], [4.9589, 2.447477, 10.643808], [3.739144, -1.237173, 8.95425], [8.148567, 4.663024, 8.957272], [5.213358, 0.711177, 8.95839], [4.719184, 4.186377, 8.951065], [1.784551, 0.248389, 8.958661], [5.435829, -0.99505, 7.198093], [7.418708, -2.46737, 7.266752], [4.495205, 5.906721, 7.208839], [6.435764, 4.44066, 7.205096], [3.494521, 0.470062, 7.199713], [4.686021, 4.132275, 5.536708], [1.711789, 0.279812, 5.541655], [3.712996, -1.218371, 5.315982], [8.195153, 4.631008, 5.515972], [5.255558, 0.777717, 5.518016]]}, "relaxed_by_dft_angstrom": {"symbols": ["Ni", "Ni", "Ni", "Ni", "Ni", "Ni", "Ni", "Ni", "Ni", "Ni", "Ni", "Ni", "Ni", "Ni", "Ni", "Ni", "Ni", "Ni", "Ni", "Ni", "Ni", "Ni", "Ni", "Ni", "Ni", "Ni", "Cl", "Ni", "Ni", "Ni", "Ni", "Ni", "Ni", "Ni", "Ni", "Ni", "Ni", "Ni", "Ni", "Ni", "Ni", "Ni", "Ni", "Ni", "Ni", "Ni", "Ni", "Ni", "Ni", "Ni", "Ni", "Ni", "Ni", "Ni", "Ni", "Ni", "Ni", "Ni", "Ni", "Ni", "Ni", "Ni", "Ni", "Ni", "Ni", "Ni", "Ni", "Ni", "Ni", "Ni", "Ni", "Ni", "Ni", "Ni", "Ni", "Ni", "Ni", "Ni", "Ni", "Ni", "Ni", "Ni", "Ni", "Ni", "Ni", "Ni", "Ni", "Ni", "Ni", "Ni", "Ni", "Ni", "Ni", "Ni", "Ni", "Ni", "Ni", "Ni", "Ni", "Ni"], "cell": [[7.378801, -2.4596, 0.0], [2.4596, 7.378801, 0.0], [0.0, 0.0, 17.910358]], "positions": [[7.406862, 2.574605, 14.492414], [2.393457, 2.505049, 14.501509], [2.404828, 4.880113, 14.529075], [4.908031, 2.504066, 14.280281], [7.307363, 0.200076, 14.451135], [8.568941, 3.743176, 16.215866], [3.663137, 3.719907, 16.187394], [6.090684, 1.308928, 16.182998], [1.170086, 1.272326, 16.168333], [8.549426, 1.267305, 16.233662], [7.332894, -2.401205, 0.021318], [7.319965, 0.037225, 0.020498], [7.32107, 2.51717, 0.027468], [2.416198, 2.498145, 0.024357], [2.425898, 4.968953, 0.027604], [1.167636, 1.270755, 1.782726], [8.558257, 1.271154, 1.714831], [8.583888, 3.751966, 1.766978], [3.657642, 3.720093, 1.782556], [6.094145, 1.293232, 1.774262], [2.365366, 2.501953, 3.455973], [2.407085, 4.910581, 3.434147], [7.360362, -2.422243, 3.660643], [7.316875, 0.112833, 3.469329], [7.402277, 2.513352, 3.437455], [2.849407, 5.658447, 12.419119], [7.204998, -1.118193, 12.743115], [6.646732, 2.690817, 12.364045], [8.710693, 1.315355, 12.598518], [3.277581, 2.186483, 12.407698], [6.943381, 1.000319, 10.676342], [1.549275, 2.007929, 10.668127], [8.424608, 2.91096, 10.70271], [2.998707, 3.92851, 10.708159], [7.431133, -2.519194, 10.605642], [8.658671, 1.21973, 8.948779], [3.244504, 2.206604, 8.938832], [2.760657, 5.622216, 8.942713], [7.173454, -0.731691, 8.969938], [6.702626, 2.710223, 8.941099], [2.979341, 3.925832, 7.191848], [4.961249, 2.441907, 7.257461], [6.954982, 0.98081, 7.206078], [1.517562, 1.97926, 7.206697], [8.417841, 2.927544, 7.194787], [7.155804, -0.792919, 5.538607], [6.637849, 2.733134, 5.543942], [8.636434, 1.238317, 5.316501], [3.279692, 2.161994, 5.512763], [2.804485, 5.695337, 5.516849], [2.47228, 0.04803, 14.513528], [7.248057, 4.987484, 14.517596], [4.828821, 0.02747, 14.534167], [7.34321, -2.561694, 14.408622], [4.840477, 5.034952, 14.469758], [3.653547, 1.299156, 16.197295], [6.104196, -1.182562, 16.178823], [3.641305, 6.201343, 16.208472], [6.082927, 3.734193, 16.183633], [3.628726, -1.181921, 16.251669], [4.872204, 2.513657, 0.029414], [4.862411, 4.952151, 0.033934], [2.40236, 0.063601, 0.031392], [7.339724, 4.959249, 0.02659], [4.888462, 0.059307, 0.024502], [6.091521, 3.727533, 1.784597], [3.641387, -1.186314, 1.712643], [3.661858, 1.292448, 1.767842], [6.118217, -1.197107, 1.779176], [3.633849, 6.214204, 1.772394], [7.286439, 4.963204, 3.454134], [4.863937, -0.008055, 3.432778], [4.900876, 2.495351, 3.661209], [4.8599, 5.032921, 3.466265], [2.480412, 0.053726, 3.437732], [5.218048, 0.790417, 12.409054], [4.729772, 4.118651, 12.383589], [1.755438, 0.259739, 12.344084], [3.694614, -1.213983, 12.613777], [8.159332, 4.559728, 12.432716], [4.510722, 5.886832, 10.689838], [6.446845, 4.428368, 10.706082], [3.506625, 0.474079, 10.70547], [5.417828, -0.995877, 10.697301], [4.963886, 2.444426, 10.639472], [3.738852, -1.243713, 8.946115], [8.151145, 4.661848, 8.954993], [5.217974, 0.70756, 8.952494], [4.721846, 4.181901, 8.945533], [1.789172, 0.245702, 8.955264], [5.441398, -0.99718, 7.193682], [7.422118, -2.472326, 7.265384], [4.499332, 5.902381, 7.205077], [6.440942, 4.438515, 7.200233], [3.498486, 0.465767, 7.197095], [4.693193, 4.124576, 5.532936], [1.715731, 0.274547, 5.544337], [3.715763, -1.22043, 5.315805], [8.200773, 4.626801, 5.5119], [5.267675, 0.771814, 5.514322]]}}, {"cell": "Σ5(100) twist boundary with one Cl", "site": "in place of one Ni, 0.5 Å from site 2, 4 neighbours at 2.28 Å and the next at 2.68", "energy_from_the_grain_eV": -1.011, "dft_version": "0.2.0", "k_mesh": [4, 4, 2], "energy_eV": -579755.9113987259, "stress_GPa": [[0.5488, -0.0, -0.0], [-0.0, 0.5488, 0.0], [-0.0, 0.0, -1.3511]], "total_site_moment_bohr_magnetons": 79.95, "start_made_by": "relaxation in the learned potential PET-OMat", "start_angstrom": {"symbols": ["Ni", "Ni", "Ni", "Cl", "Ni", "Ni", "Ni", "Ni", "Ni", "Ni", "Ni", "Ni", "Ni", "Ni", "Ni", "Ni", "Ni", "Ni", "Ni", "Ni", "Ni", "Ni", "Ni", "Ni", "Ni", "Ni", "Ni", "Ni", "Ni", "Ni", "Ni", "Ni", "Ni", "Ni", "Ni", "Ni", "Ni", "Ni", "Ni", "Ni", "Ni", "Ni", "Ni", "Ni", "Ni", "Ni", "Ni", "Ni", "Ni", "Ni", "Ni", "Ni", "Ni", "Ni", "Ni", "Ni", "Ni", "Ni", "Ni", "Ni", "Ni", "Ni", "Ni", "Ni", "Ni", "Ni", "Ni", "Ni", "Ni", "Ni", "Ni", "Ni", "Ni", "Ni", "Ni", "Ni", "Ni", "Ni", "Ni", "Ni", "Ni", "Ni", "Ni", "Ni", "Ni", "Ni", "Ni", "Ni", "Ni", "Ni", "Ni", "Ni", "Ni", "Ni", "Ni", "Ni", "Ni", "Ni", "Ni", "Ni"], "cell": [[7.378801, -2.4596, 0.0], [2.4596, 7.378801, 0.0], [0.0, 0.0, 17.910358]], "positions": [[7.496371, 2.482633, 14.514625], [2.347282, 2.470444, 14.514625], [2.483385, 4.883768, 14.5144], [4.921827, 2.476538, 13.757958], [7.360267, 0.069308, 14.5144], [8.632978, 3.718604, 16.201645], [3.688991, 3.706084, 16.219921], [6.154662, 1.246993, 16.219921], [1.210674, 1.234472, 16.201645], [8.611227, 1.246738, 16.2589], [7.381427, -2.442662, 0.042386], [7.374137, 0.001558, 0.046739], [7.373681, 2.489087, 0.038227], [2.469972, 2.463989, 0.038227], [2.469518, 4.951518, 0.046739], [1.21495, 1.237229, 1.790877], [8.611227, 1.246738, 1.728375], [8.628702, 3.715848, 1.790877], [3.70405, 3.6879, 1.786407], [6.139604, 1.265176, 1.786407], [2.403999, 2.472107, 3.459863], [2.466627, 4.875739, 3.458186], [7.381427, -2.442662, 3.676977], [7.377025, 0.077337, 3.458186], [7.439654, 2.48097, 3.459863], [2.723182, 5.717611, 12.406641], [7.120471, -0.764535, 12.406641], [6.6763, 2.755116, 12.350176], [8.611227, 1.246738, 12.623842], [3.167354, 2.197961, 12.350176], [6.924672, 0.995913, 10.698432], [1.466385, 1.991189, 10.707746], [8.377269, 2.961887, 10.707746], [2.91898, 3.957163, 10.698432], [7.381427, -2.442662, 10.656412], [8.611227, 1.246738, 8.955996], [3.182383, 2.223615, 8.962988], [2.710814, 5.664238, 8.95347], [7.132839, -0.711162, 8.95347], [6.661269, 2.729461, 8.962988], [2.936758, 3.946127, 7.211053], [4.921827, 2.476538, 7.276959], [6.906894, 1.006949, 7.211053], [1.472116, 2.006057, 7.207065], [8.371537, 2.94702, 7.207065], [7.094352, -0.764832, 5.537292], [6.596996, 2.758212, 5.540087], [8.611227, 1.246738, 5.32349], [3.246658, 2.194864, 5.540087], [2.749301, 5.717909, 5.537292], [2.514596, 0.038096, 14.5144], [7.329057, 4.91498, 14.5144], [4.927922, -0.098006, 14.514625], [7.381427, -2.442662, 14.289286], [4.915732, 5.051083, 14.514625], [3.692282, 1.243703, 16.219921], [6.163892, -1.234614, 16.201645], [3.679762, 6.187691, 16.201645], [6.151372, 3.709373, 16.219921], [3.692027, -1.212862, 16.2589], [4.921827, 2.476538, 0.020202], [4.909277, 4.928393, 0.038227], [2.446846, 0.024229, 0.046739], [7.396808, 4.928847, 0.046739], [4.934375, 0.024684, 0.038227], [6.133189, 3.694315, 1.786407], [3.692027, -1.212862, 1.728375], [3.710466, 1.258761, 1.786407], [6.161135, -1.230338, 1.790877], [3.682518, 6.183415, 1.790877], [7.321028, 4.931738, 3.458186], [4.926259, -0.041289, 3.459863], [4.921827, 2.476538, 3.673982], [4.917395, 4.994366, 3.459863], [2.522625, 0.021339, 3.458186], [5.200404, 0.722066, 12.350176], [4.643249, 4.231011, 12.350176], [1.680753, 0.277895, 12.406641], [3.692027, -1.212862, 12.623842], [8.1629, 4.675182, 12.406641], [4.436479, 5.93198, 10.707746], [6.402452, 4.479383, 10.698432], [3.4412, 0.473693, 10.698432], [5.407176, -0.978904, 10.707746], [4.921827, 2.476538, 10.634216], [3.692027, -1.212862, 8.955996], [8.109528, 4.687552, 8.95347], [5.174749, 0.737096, 8.962988], [4.668904, 4.215981, 8.962988], [1.734127, 0.265525, 8.95347], [5.392308, -0.973172, 7.207065], [7.381427, -2.442662, 7.264793], [4.451346, 5.926249, 7.207065], [6.391416, 4.461606, 7.211053], [3.452237, 0.491471, 7.211053], [4.640153, 4.151707, 5.540087], [1.680455, 0.304014, 5.537292], [3.692027, -1.212862, 5.32349], [8.163197, 4.649063, 5.537292], [5.2035, 0.801369, 5.540087]]}, "relaxed_by_dft_angstrom": {"symbols": ["Ni", "Ni", "Ni", "Cl", "Ni", "Ni", "Ni", "Ni", "Ni", "Ni", "Ni", "Ni", "Ni", "Ni", "Ni", "Ni", "Ni", "Ni", "Ni", "Ni", "Ni", "Ni", "Ni", "Ni", "Ni", "Ni", "Ni", "Ni", "Ni", "Ni", "Ni", "Ni", "Ni", "Ni", "Ni", "Ni", "Ni", "Ni", "Ni", "Ni", "Ni", "Ni", "Ni", "Ni", "Ni", "Ni", "Ni", "Ni", "Ni", "Ni", "Ni", "Ni", "Ni", "Ni", "Ni", "Ni", "Ni", "Ni", "Ni", "Ni", "Ni", "Ni", "Ni", "Ni", "Ni", "Ni", "Ni", "Ni", "Ni", "Ni", "Ni", "Ni", "Ni", "Ni", "Ni", "Ni", "Ni", "Ni", "Ni", "Ni", "Ni", "Ni", "Ni", "Ni", "Ni", "Ni", "Ni", "Ni", "Ni", "Ni", "Ni", "Ni", "Ni", "Ni", "Ni", "Ni", "Ni", "Ni", "Ni", "Ni"], "cell": [[7.378801, -2.4596, 0.0], [2.4596, 7.378801, 0.0], [0.0, 0.0, 17.910358]], "positions": [[7.494062, 2.493625, 14.512318], [2.349592, 2.459451, 14.512318], [2.475639, 4.883949, 14.519623], [4.921827, 2.476538, 13.754639], [7.368014, 0.069128, 14.519623], [8.629076, 3.719919, 16.206256], [3.684598, 3.708393, 16.228084], [6.159055, 1.244684, 16.228084], [1.214577, 1.233158, 16.206256], [8.611227, 1.246738, 16.258213], [7.381427, -2.442662, 0.045671], [7.37615, 5.4e-05, 0.050934], [7.372541, 2.488344, 0.042232], [2.471112, 2.464732, 0.042232], [2.467503, 4.953023, 0.050934], [1.215714, 1.23552, 1.794249], [8.611227, 1.246738, 1.728961], [8.627939, 3.717557, 1.794249], [3.70359, 3.686987, 1.789547], [6.140063, 1.266089, 1.789547], [2.403476, 2.471408, 3.460913], [2.466142, 4.874604, 3.459577], [7.381427, -2.442662, 3.679764], [7.377511, 0.078472, 3.459577], [7.440177, 2.481669, 3.460913], [2.736542, 5.71719, 12.411385], [7.107111, -0.764113, 12.411385], [6.681036, 2.750593, 12.336026], [8.611227, 1.246738, 12.624239], [3.162617, 2.202484, 12.336026], [6.926908, 0.989614, 10.690569], [1.467694, 1.991486, 10.705825], [8.375959, 2.96159, 10.705825], [2.916745, 3.963462, 10.690569], [7.381427, -2.442662, 10.657912], [8.611227, 1.246738, 8.951602], [3.18201, 2.224319, 8.959732], [2.710932, 5.666463, 8.950421], [7.132721, -0.713387, 8.950421], [6.661643, 2.728758, 8.959732], [2.936181, 3.946317, 7.209586], [4.921827, 2.476538, 7.277094], [6.907472, 1.006759, 7.209586], [1.471548, 2.005872, 7.205235], [8.372106, 2.947204, 7.205235], [7.09348, -0.764589, 5.536502], [6.596789, 2.758185, 5.540128], [8.611227, 1.246738, 5.323635], [3.246864, 2.194892, 5.540128], [2.750173, 5.717666, 5.536502], [2.514416, 0.030351, 14.519623], [7.329237, 4.922726, 14.519623], [4.938914, -0.095697, 14.512318], [7.381427, -2.442662, 14.289518], [4.90474, 5.048773, 14.512318], [3.689972, 1.23931, 16.228084], [6.165207, -1.230711, 16.206256], [3.678446, 6.183788, 16.206256], [6.153681, 3.713767, 16.228084], [3.692027, -1.212862, 16.258213], [4.921827, 2.476538, 0.022367], [4.910021, 4.927253, 0.042232], [2.445342, 0.022215, 0.050934], [7.398311, 4.930861, 0.050934], [4.933633, 0.025823, 0.042232], [6.132276, 3.694775, 1.789547], [3.692027, -1.212862, 1.728961], [3.711378, 1.258302, 1.789547], [6.162845, -1.229575, 1.794249], [3.680808, 6.182651, 1.794249], [7.319892, 4.932223, 3.459577], [4.926957, -0.041813, 3.460913], [4.921827, 2.476538, 3.67534], [4.916696, 4.994889, 3.460913], [2.523761, 0.020854, 3.459577], [5.195881, 0.717329, 12.336026], [4.647772, 4.235748, 12.336026], [1.681175, 0.291254, 12.411385], [3.692027, -1.212862, 12.624239], [8.162478, 4.661823, 12.411385], [4.436775, 5.930671, 10.705825], [6.40875, 4.48162, 10.690569], [3.434903, 0.471457, 10.690569], [5.406879, -0.977594, 10.705825], [4.921827, 2.476538, 10.623411], [3.692027, -1.212862, 8.951602], [8.111752, 4.687433, 8.950421], [5.174046, 0.736721, 8.959732], [4.669607, 4.216355, 8.959732], [1.731902, 0.265644, 8.950421], [5.392493, -0.973741, 7.205235], [7.381427, -2.442662, 7.262149], [4.45116, 5.926817, 7.205235], [6.391606, 4.462184, 7.209586], [3.452048, 0.490892, 7.209586], [4.64018, 4.151501, 5.540128], [1.680699, 0.304885, 5.536502], [3.692027, -1.212862, 5.323635], [8.162954, 4.648192, 5.536502], [5.203473, 0.801576, 5.540128]]}}, {"cell": "Σ5(100) twist boundary with one Cl", "site": "interstitial, with like sites only 2.08 Å apart, 6 neighbours at 2.12–2.46 Å and the next at 2.79", "energy_from_the_grain_eV": -0.688, "dft_version": "0.2.0", "k_mesh": [4, 4, 2], "energy_eV": -585600.8165283749, "stress_GPa": [[-1.3555, -0.0701, 0.222], [-0.0701, -1.5964, -0.0557], [0.222, -0.0557, -2.4708]], "total_site_moment_bohr_magnetons": 80.06, "start_made_by": "relaxation in the learned potential PET-OMat", "start_angstrom": {"symbols": ["Ni", "Ni", "Ni", "Ni", "Ni", "Ni", "Ni", "Ni", "Ni", "Ni", "Ni", "Ni", "Ni", "Ni", "Ni", "Ni", "Ni", "Ni", "Ni", "Ni", "Ni", "Ni", "Ni", "Ni", "Ni", "Ni", "Ni", "Ni", "Ni", "Ni", "Ni", "Ni", "Ni", "Ni", "Ni", "Ni", "Ni", "Ni", "Ni", "Ni", "Ni", "Ni", "Ni", "Ni", "Ni", "Ni", "Ni", "Ni", "Ni", "Ni", "Ni", "Ni", "Ni", "Ni", "Ni", "Ni", "Ni", "Ni", "Ni", "Ni", "Ni", "Ni", "Ni", "Ni", "Ni", "Ni", "Ni", "Ni", "Ni", "Ni", "Ni", "Ni", "Ni", "Ni", "Ni", "Ni", "Ni", "Ni", "Ni", "Ni", "Ni", "Ni", "Ni", "Ni", "Ni", "Ni", "Ni", "Ni", "Ni", "Ni", "Ni", "Ni", "Ni", "Ni", "Ni", "Ni", "Ni", "Ni", "Ni", "Ni", "Cl"], "cell": [[7.378801, -2.4596, 0.0], [2.4596, 7.378801, 0.0], [0.0, 0.0, 17.910358]], "positions": [[7.336627, 2.323203, 14.558371], [2.422273, 2.6139, 14.547802], [2.255112, 4.946209, 14.55277], [4.875509, 2.849313, 14.276115], [7.506344, 0.007463, 14.557995], [8.486786, 3.777012, 16.162473], [3.647797, 3.816464, 16.229624], [6.120261, 1.231331, 16.280425], [1.187408, 1.289855, 16.301773], [8.566075, 1.276702, 16.334762], [7.317064, -2.420445, 0.090485], [7.317949, 0.029937, 0.108154], [7.322784, 2.522125, 0.080217], [2.418643, 2.526011, 0.117946], [2.414736, 4.999273, 0.07522], [1.170664, 1.263107, 1.825484], [8.555938, 1.282385, 1.769264], [8.571483, 3.751989, 1.82079], [3.661903, 3.735332, 1.826321], [6.08718, 1.288211, 1.815314], [2.371101, 2.500307, 3.488714], [2.40203, 4.913115, 3.476184], [7.36533, -2.423333, 3.701175], [7.321929, 0.107067, 3.501644], [7.391244, 2.505963, 3.478288], [2.834389, 5.646787, 12.429035], [7.239116, -0.783574, 12.387188], [6.685565, 2.724445, 12.387228], [8.640113, 1.237486, 12.621592], [3.25007, 2.231094, 12.397064], [6.976057, 0.98323, 10.717207], [1.536681, 1.977839, 10.71119], [8.449829, 2.919407, 10.720029], [2.996916, 3.924346, 10.7066], [7.447812, -2.482937, 10.663364], [8.674029, 1.217588, 8.968319], [3.251801, 2.20441, 8.966083], [2.766874, 5.631183, 8.961493], [7.192133, -0.736909, 8.974036], [6.72385, 2.698369, 8.971888], [2.993548, 3.922243, 7.218806], [4.979426, 2.444383, 7.288252], [6.966986, 0.981032, 7.232771], [1.532503, 1.985912, 7.226053], [8.431704, 2.925819, 7.221679], [7.164815, -0.790554, 5.56937], [6.647127, 2.740027, 5.57964], [8.641932, 1.241313, 5.345878], [3.292954, 2.169236, 5.54352], [2.821323, 5.696209, 5.547899], [2.447874, 0.19562, 14.572342], [6.661141, 4.472436, 14.143857], [5.520938, -1.091661, 14.017486], [7.46376, -2.488511, 14.297232], [4.530334, 5.301233, 14.308509], [3.616371, 1.359479, 16.368191], [6.158557, -1.234274, 16.269748], [3.592822, 6.253146, 16.249442], [6.059447, 3.686318, 16.266121], [3.65222, -1.291944, 16.148189], [4.875695, 2.521185, 0.09727], [4.865277, 4.973913, 0.061614], [2.412698, 0.033302, 0.070958], [7.324429, 4.952976, 0.054952], [4.872501, 0.011097, 0.061401], [6.087554, 3.733134, 1.829508], [3.640554, -1.197812, 1.770315], [3.664598, 1.281689, 1.809444], [6.108231, -1.208845, 1.832356], [3.6347, 6.214127, 1.820631], [7.281554, 4.955401, 3.50747], [4.867841, -0.01051, 3.475394], [4.90086, 2.498913, 3.69815], [4.855438, 5.034756, 3.516766], [2.485932, 0.050931, 3.479465], [5.270333, 0.770453, 12.396941], [4.752143, 4.154319, 12.315147], [1.754597, 0.242537, 12.383798], [3.681276, -1.249929, 12.457511], [8.262133, 4.593699, 12.423957], [4.494426, 5.904844, 10.669477], [6.483063, 4.424149, 10.685589], [3.505132, 0.486153, 10.711734], [5.475495, -0.998088, 10.729165], [4.984592, 2.437329, 10.661715], [3.764427, -1.230845, 8.97381], [8.176582, 4.663126, 8.970744], [5.237095, 0.711743, 8.975679], [4.73376, 4.180315, 8.968554], [1.798298, 0.251705, 8.96235], [5.454617, -0.994835, 7.221323], [7.436901, -2.470648, 7.284319], [4.510563, 5.904775, 7.236876], [6.454566, 4.444011, 7.236858], [3.516405, 0.471148, 7.22417], [4.710021, 4.12891, 5.57897], [1.729856, 0.278981, 5.57772], [3.725931, -1.215746, 5.355183], [8.213142, 4.626944, 5.550831], [5.27809, 0.779102, 5.545516], [4.569094, 0.727927, 14.510686]]}, "relaxed_by_dft_angstrom": {"symbols": ["Ni", "Ni", "Ni", "Ni", "Ni", "Ni", "Ni", "Ni", "Ni", "Ni", "Ni", "Ni", "Ni", "Ni", "Ni", "Ni", "Ni", "Ni", "Ni", "Ni", "Ni", "Ni", "Ni", "Ni", "Ni", "Ni", "Ni", "Ni", "Ni", "Ni", "Ni", "Ni", "Ni", "Ni", "Ni", "Ni", "Ni", "Ni", "Ni", "Ni", "Ni", "Ni", "Ni", "Ni", "Ni", "Ni", "Ni", "Ni", "Ni", "Ni", "Ni", "Ni", "Ni", "Ni", "Ni", "Ni", "Ni", "Ni", "Ni", "Ni", "Ni", "Ni", "Ni", "Ni", "Ni", "Ni", "Ni", "Ni", "Ni", "Ni", "Ni", "Ni", "Ni", "Ni", "Ni", "Ni", "Ni", "Ni", "Ni", "Ni", "Ni", "Ni", "Ni", "Ni", "Ni", "Ni", "Ni", "Ni", "Ni", "Ni", "Ni", "Ni", "Ni", "Ni", "Ni", "Ni", "Ni", "Ni", "Ni", "Ni", "Cl"], "cell": [[7.378801, -2.4596, 0.0], [2.4596, 7.378801, 0.0], [0.0, 0.0, 17.910358]], "positions": [[7.343481, 2.33209, 14.566893], [2.409085, 2.621997, 14.543536], [2.258481, 4.947806, 14.558221], [4.875774, 2.85858, 14.271428], [7.497074, 0.005341, 14.574108], [8.498985, 3.767685, 16.18563], [3.647165, 3.815456, 16.232685], [6.125384, 1.232149, 16.290237], [1.18396, 1.293122, 16.314659], [8.564105, 1.279596, 16.337512], [7.310568, -2.420153, 0.100273], [7.315361, 0.03008, 0.114606], [7.316325, 2.522901, 0.088419], [2.416929, 2.527195, 0.118757], [2.416707, 4.998915, 0.082334], [1.167058, 1.264293, 1.827361], [8.550759, 1.281463, 1.773921], [8.568547, 3.753421, 1.820958], [3.658786, 3.736064, 1.828213], [6.080566, 1.291773, 1.817419], [2.365265, 2.501959, 3.491991], [2.394085, 4.914782, 3.477144], [7.363156, -2.423086, 3.700549], [7.310347, 0.111427, 3.50643], [7.385447, 2.509916, 3.476948], [2.835382, 5.654463, 12.431458], [7.230462, -0.787902, 12.388186], [6.694138, 2.734643, 12.382267], [8.644973, 1.233931, 12.632428], [3.251857, 2.228632, 12.387873], [6.986578, 0.984488, 10.717471], [1.537497, 1.976783, 10.714386], [8.45276, 2.917936, 10.720103], [2.998649, 3.926578, 10.709753], [7.452753, -2.486277, 10.657081], [8.680147, 1.21358, 8.966419], [3.256064, 2.204571, 8.961463], [2.766535, 5.628734, 8.959289], [7.198652, -0.737755, 8.969283], [6.72895, 2.695774, 8.966903], [2.997742, 3.920243, 7.21687], [4.985797, 2.439688, 7.286825], [6.974367, 0.978344, 7.232407], [1.539059, 1.984023, 7.225217], [8.436074, 2.922749, 7.217968], [7.175489, -0.797453, 5.570315], [6.654446, 2.736927, 5.58389], [8.645901, 1.23658, 5.34535], [3.299625, 2.162651, 5.539513], [2.832231, 5.690677, 5.545503], [2.42792, 0.203829, 14.592227], [6.657245, 4.474911, 14.140793], [5.518787, -1.084581, 14.01349], [7.44958, -2.482035, 14.297556], [4.52561, 5.303768, 14.303965], [3.615758, 1.358685, 16.374285], [6.161472, -1.237752, 16.26822], [3.587823, 6.251412, 16.253279], [6.062602, 3.683417, 16.264891], [3.631769, -1.291202, 16.162122], [4.869556, 2.520732, 0.099076], [4.867185, 4.968677, 0.0656], [2.407445, 0.032993, 0.074407], [7.323951, 4.958022, 0.054492], [4.874231, 0.012526, 0.065062], [6.084621, 3.734871, 1.835282], [3.635279, -1.19749, 1.772456], [3.66055, 1.28313, 1.810895], [6.104082, -1.205444, 1.838112], [3.63282, 6.214639, 1.823947], [7.279811, 4.960085, 3.510568], [4.857824, -0.005886, 3.475881], [4.896683, 2.501343, 3.697765], [4.847793, 5.038148, 3.521878], [2.482107, 0.054048, 3.4777], [5.277403, 0.769322, 12.369988], [4.76098, 4.162735, 12.307617], [1.756845, 0.238417, 12.387785], [3.695248, -1.260461, 12.438783], [8.255713, 4.603559, 12.411649], [4.497223, 5.906514, 10.669124], [6.482549, 4.420441, 10.670597], [3.500276, 0.485283, 10.704098], [5.481183, -0.995495, 10.715718], [4.98766, 2.432833, 10.657722], [3.766162, -1.232825, 8.968276], [8.180943, 4.66402, 8.967503], [5.239665, 0.710284, 8.971702], [4.733355, 4.179174, 8.966413], [1.802591, 0.25002, 8.958619], [5.460718, -0.996808, 7.220496], [7.443031, -2.477394, 7.282533], [4.514708, 5.901196, 7.234317], [6.458707, 4.442149, 7.237397], [3.519843, 0.468136, 7.220318], [4.717749, 4.121956, 5.578609], [1.736576, 0.274301, 5.579129], [3.7315, -1.219765, 5.356099], [8.219391, 4.621538, 5.547802], [5.291097, 0.773479, 5.543891], [4.532438, 0.73822, 14.480342]]}}], "run_times": ["r²SCAN equation of state in the DFT code (1 atoms): 30 s on 16 vCPUs (AMD EPYC).", "vibrations with the learned potential PET-OMat (108 atoms): 71 s on 16 vCPUs (AMD EPYC).", "search for sites, and vibrations, with the learned potential PET-OMat, 4 runs (88 to 108 atoms): 134 to 411 s each on 16 vCPUs (AMD EPYC).", "r²SCAN relaxation, 4 runs (100 to 108 atoms): 209 to 501 s each on 16 vCPUs (AMD EPYC).", "r²SCAN relaxation, 13 runs (88 to 108 atoms): 182 to 2,682 s each on 60 vCPUs (AMD EPYC).", "search for the boundary's structure with the learned potential PET-OMat, 3 runs (88 to 100 atoms): 43 to 80 s each on 16 vCPUs (AMD EPYC, Intel Xeon)."]}